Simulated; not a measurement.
{"material": "Nb₆C₅ on Si(111)", "family": "metallic compounds on silicon and germanium", "design": {"semiconductor": "Si", "face": "(111)", "contact": "Nb6C5"}, "name": "Nb₆C₅ on Si(111)", "semiconductor": "Si", "semiconductor_face": "(111)", "contact": "Nb6C5", "contact_structure": "relaxed from COD 1536531", "contact_space_group": "C2/m", "spin": "none, so any magnetic order is left out", "terminating_element": null, "segregated_element": null, "method": "Periodic cells of alternating semiconductor and contact, each with two interfaces and its own orientation of the contact, which takes the strain. The learned potential PET-MAD chose each cell's endings and arrangement. Our DFT code then relaxed all but the semiconductor's middle in r²SCAN (PAW, 480 eV). A barrier joins r²SCAN's Fermi level to the bulk's HSE06 band edges through the electrostatic potential in that middle, with spin–orbit coupling in the valence edge. It and the interface energy are means of the cell's two interfaces. The interface energy is against the bulk semiconductor and the strained contact, whose strain energy is the learned potential's, at the chemical potentials given, and against the pure element for any added atoms. A relaxation has settled once its forces are under 0.12 eV/Å and the next step promises under 0.03 eV, or once they are under 0.35 eV/Å and two steps have gained under 0.03 eV.", "check_against_measurements": {"summary": "This method failed its comparison with measurements on such contacts. Against published barriers of 12 compound contacts on Si and Ge, half of them sputtered nitrides and most with one reading, it was 0.30 eV off (root mean square). The difference between two contacts was 0.36 eV off, which is worse than the 0.26 eV of predicting none, and had the right sign in only 7 of 18 pairs that differ by 0.2 eV or more. Three of the nitrides, including the worst miss, had an amorphous layer at the interface, which the calculation lacks, but it fails without them too. SiGe and interface energies are unchecked. So these values are this method's, and aren't known to be a real contact's.", "properties": {}}, "notes": ["every interface is clean and at 0 K; the search lets the outer 3 to 4 Å of each crystal mix, which for a reactive metal can take up most or all of the contact, as that may be only 11 Å thick", "the search is short and can miss the lowest arrangement, and the barriers have no image lowering or band bending", "the k-mesh is shifted to leave out the zone's centre, so states at a band's very edge aren't sampled; a negative barrier means that the Fermi level lies in the band, and its size is rough", "VASP supplied the band edges' small steps from the k-mesh to the true extrema, and the spin–orbit shift"], "caution": "Some of these results are doubtful; see the notes after them.", "electron_barrier_eV": 0.44, "hole_barrier_eV": 0.68, "hse06_band_gap_eV": 1.12, "interface_energy_J_per_m2": 1.23, "values_are": "means over the cells", "cells_without_a_result": 0, "barrier_standard_error_eV": 0.07, "barrier_standard_error_is": "from the 0.14 eV by which such a contact's cells usually scatter", "chemical_potentials_against_the_elements_eV": {"Si": 0.0, "Nb": -0.69, "C": -0.83}, "cells": [{"contact_face": "(010)", "contact_strains_percent": [5.5, 0.1], "area_angstrom2": 89.7, "formula": "C45Nb60Si108", "electron_barrier_eV": 0.47, "hole_barrier_eV": 0.65, "interface_energy_J_per_m2": 1.3, "k_mesh": [4, 2, 1], "largest_force_eV_per_angstrom": 0.086, "relaxation_settled": true, "thickest_mixed_layer_angstrom": 0.0, "contact_atoms": 105, "contact_atoms_over_3.6_angstrom_from_the_semiconductors": 67, "structure_from_the_learned_potential": {"lattice_angstrom": [[0.0, 6.662, 0.0], [-13.463, -3.331, 0.0], [-4.155, 1.636, 38.832]], "species": ["C", "C", "C", "C", "C", "C", "Nb", "Nb", "Nb", "Nb", "Nb", "Nb", "Nb", "Nb", "Nb", "Nb", "Nb", "Nb", "C", "C", "C", "C", "C", "C", "C", "Nb", "Nb", "Nb", "Nb", "Nb", "Nb", "C", "Si", "Si", "Si", "Si", "Si", "Si", "Si", "Si", "Si", "Si", "Si", "Si", "Si", "Si", "Si", "Si", "Si", "Si", "Si", "Si", "Si", "Si", "Si", "Si", "Si", "Si", "Si", "Si", "Si", "Si", "Si", "Si", "Si", "Si", "Si", "Si", "Si", "Si", "Si", "Si", "Si", "Si", "Si", "Si", "Si", "Si", "Si", "Si", "Si", "Si", "Si", "Si", "Si", "Si", "Si", "Si", "Si", "Si", "Si", "Si", "Si", "Si", "Si", "Si", "Si", "Si", "Si", "Si", "Si", "Si", "Si", "Si", "Si", "Si", "Si", "Si", "Si", "Si", "Si", "Si", "Si", "Si", "Si", "Si", "Si", "Si", "Si", "Si", "Si", "Si", "Si", "Si", "Si", "Si", "Si", "Si", "Si", "Si", "Si", "Si", "Si", "Si", "Si", "Si", "Si", "Si", "Si", "Si", "Nb", "Nb", "Nb", "Nb", "Nb", "Nb", "C", "C", "C", "C", "C", "C", "Nb", "C", "Nb", "Nb", "Nb", "Nb", "Nb", "Nb", "Nb", "Nb", "Nb", "Nb", "C", "C", "Nb", "C", "C", "C", "C", "Nb", "Nb", "Nb", "C", "C", "C", "Nb", "Nb", "Nb", "C", "C", "C", "C", "C", "C", "Nb", "Nb", "Nb", "Nb", "Nb", "Nb", "Nb", "Nb", "Nb", "Nb", "Nb", "Nb", "C", "C", "C", "C", "C", "C", "Nb", "Nb", "Nb", "C", "C", "C", "Nb", "Nb", "Nb"], "cartesian_positions_angstrom": [[-3.2, 5.035, -15.582], [-7.691, -1.622, -15.555], [-3.211, 1.704, -15.56], [-7.696, 1.715, -15.536], [-12.169, 1.692, -15.481], [-12.176, -1.624, -15.482], [-5.479, 1.78, -15.475], [-0.966, 5.1, -15.455], [-5.424, 4.97, -15.461], [-9.946, -1.556, -15.43], [-0.944, 1.623, -15.439], [-9.917, 1.628, -15.406], [-7.648, -0.018, -14.097], [-3.273, 0.067, -14.102], [-3.201, 3.359, -14.105], [-7.71, 3.413, -14.089], [-12.082, 3.36, -14.027], [-12.217, 0.034, -14.013], [-5.466, 0.044, -14.013], [-5.449, 3.388, -13.981], [-0.969, 0.029, -13.967], [-9.927, 0.045, -13.953], [-0.969, 3.342, -13.953], [-9.903, 3.36, -13.93], [-3.344, 1.699, -12.613], [-0.938, 5.033, -12.542], [-5.462, 1.689, -12.52], [-1.219, 1.679, -12.507], [-5.588, 5.091, -12.483], [-9.774, -1.587, -12.465], [-9.649, 1.666, -12.42], [-7.676, -1.577, -12.187], [-12.207, -1.705, -11.679], [-12.048, 1.833, -11.677], [-3.202, 5.059, -11.632], [-7.61, 3.244, -11.404], [-7.714, 0.07, -11.122], [-3.447, 1.899, -10.794], [-10.954, -0.005, -10.604], [-0.106, 0.026, -10.588], [-1.71, 3.486, -10.486], [-9.811, 3.335, -10.475], [-5.402, 3.401, -10.46], [-4.525, -0.134, -10.396], [-7.704, -0.006, -8.541], [-11.449, -0.008, -8.284], [-0.033, -0.002, -8.251], [-9.64, 3.322, -8.184], [-1.848, 3.349, -8.174], [-5.753, 3.317, -8.174], [-3.96, -0.07, -8.144], [-7.698, 4.497, -7.519], [-9.545, 1.079, -7.483], [-1.972, 1.085, -7.481], [-5.872, 1.072, -7.468], [-13.382, 1.114, -7.46], [-11.565, -2.218, -7.456], [-3.822, 4.39, -7.405], [-7.693, 4.442, -5.104], [-3.846, 4.442, -5.104], [-5.77, 1.11, -5.104], [0.0, 4.442, -5.104], [-1.923, 1.11, -5.104], [-9.616, 1.11, -5.104], [-11.539, -2.221, -5.104], [-5.77, -1.11, -4.318], [-1.923, 5.552, -4.318], [-3.846, 2.221, -4.318], [-11.539, 2.221, -4.318], [0.0, 2.221, -4.318], [-7.693, 2.221, -4.318], [-9.616, -1.11, -4.318], [-5.77, -1.11, -1.963], [-1.923, 5.552, -1.963], [-3.846, 2.221, -1.963], [-11.539, 2.221, -1.963], [0.0, 2.221, -1.963], [-7.693, 2.221, -1.963], [-9.616, -1.11, -1.963], [-3.846, 0.0, -1.178], [0.0, 6.662, -1.178], [-1.923, 3.331, -1.178], [-9.616, 3.331, -1.178], [-11.539, 0.0, -1.178], [-5.77, 3.331, -1.178], [-7.693, 0.0, -1.178], [-3.846, 0.0, 1.178], [0.0, 6.662, 1.178], [-1.923, 3.331, 1.178], [-9.616, 3.331, 1.178], [-11.539, 0.0, 1.178], [-5.77, 3.331, 1.178], [-7.693, 0.0, 1.178], [-1.923, 1.11, 1.963], [-11.539, -2.221, 1.963], [0.0, 4.442, 1.963], [-7.693, 4.442, 1.963], [-9.616, 1.11, 1.963], [-3.846, 4.442, 1.963], [-5.77, 1.11, 1.963], [-1.923, 1.11, 4.318], [-11.539, -2.221, 4.318], [0.0, 4.442, 4.318], [-7.693, 4.442, 4.318], [-9.616, 1.11, 4.318], [-3.846, 4.442, 4.318], [-5.77, 1.11, 4.318], [0.0, 2.221, 5.104], [-9.616, -1.11, 5.104], [-11.539, 2.221, 5.104], [-5.77, -1.11, 5.104], [-7.693, 2.221, 5.104], [-1.923, 5.552, 5.104], [-3.846, 2.221, 5.104], [-0.016, 2.273, 7.402], [-5.752, -1.114, 7.454], [-3.926, 2.218, 7.465], [-11.426, 2.256, 7.458], [-1.876, 5.578, 7.488], [-7.774, 2.253, 7.478], [-9.613, -1.185, 7.518], [-13.339, -3.261, 8.138], [-7.683, 0.012, 8.165], [-11.544, 0.016, 8.165], [-1.988, 3.309, 8.176], [-3.822, 0.001, 8.256], [-5.867, 3.34, 8.282], [-9.609, 3.317, 8.564], [-12.753, 3.507, 10.385], [-11.852, -0.05, 10.451], [-7.572, -0.012, 10.455], [-2.066, 3.183, 10.488], [-3.772, -0.018, 10.596], [-6.369, 3.375, 10.608], [-0.365, 4.805, 10.785], [-9.646, 3.25, 11.143], [-9.7, 0.287, 11.445], [-0.507, 1.669, 11.69], [-5.226, 1.566, 11.677], [-5.204, 5.1, 11.704], [-11.494, -1.714, 12.402], [-7.721, -1.69, 12.404], [-7.637, 1.733, 12.412], [-2.632, 5.026, 12.49], [-11.833, 1.71, 12.511], [-2.848, 1.673, 12.52], [-0.5, 5.016, 12.6], [-7.413, 0.01, 13.91], [-7.396, 3.357, 13.924], [-2.866, 3.361, 13.93], [-11.83, -0.009, 13.962], [-2.86, 0.013, 13.945], [-5.095, 3.352, 13.977], [-11.82, 3.356, 13.991], [-5.238, 0.018, 14.0], [-0.544, -0.004, 14.078], [-0.621, 3.358, 14.091], [-9.584, 0.024, 14.136], [-9.655, 3.347, 14.149], [-7.367, -1.727, 15.398], [-7.372, 1.756, 15.4], [-2.887, 5.086, 15.416], [-11.855, -1.581, 15.432], [-2.867, 1.605, 15.428], [-5.13, 5.004, 15.454], [-5.13, 1.686, 15.455], [-11.825, 1.6, 15.473], [-0.621, 5.007, 15.543], [-9.608, -1.658, 15.563], [-9.603, 1.68, 15.569], [-0.624, 1.678, 15.564], [-5.239, 3.339, 17.024], [-0.761, 0.011, 17.074], [-9.728, 0.004, 17.109], [-2.883, 0.012, 17.069], [-11.847, 0.006, 17.095], [-7.35, 3.343, 17.057], [-0.504, 3.343, 17.085], [-9.464, 3.345, 17.104], [-4.995, 0.018, 17.034], [-5.112, 1.676, 18.603], [-0.633, 5.008, 18.644], [-9.601, -1.656, 18.641], [-0.631, 1.675, 18.652], [-9.6, 1.675, 18.651], [-5.112, 5.006, 18.61], [-2.825, 1.598, 18.739], [-11.802, 1.604, 18.747], [-7.303, -1.732, 18.725], [-2.923, 5.086, 18.74], [-11.9, -1.575, 18.747], [-7.398, 1.751, 18.726], [-0.683, 3.419, 20.098], [-9.648, 3.416, 20.09], [-5.16, 0.088, 20.07], [-0.588, -0.066, 20.093], [-9.551, -0.064, 20.091], [-5.062, 3.261, 20.069], [-2.876, 3.342, 20.201], [-11.852, 3.346, 20.189], [-7.353, 0.011, 20.17], [-2.874, 0.008, 20.206], [-11.85, 0.014, 20.198], [-7.351, 3.339, 20.176], [-2.989, 1.669, 21.774], [-11.982, 1.685, 21.748], [-7.477, -1.659, 21.733], [-0.638, 5.009, 21.761], [-9.603, -1.652, 21.731], [-5.103, 1.673, 21.739], [-11.722, -1.645, 21.741], [-7.221, 1.678, 21.736], [-2.748, 5.015, 21.782]]}, "structure_relaxed_in_r2scan": {"lattice_angstrom": [[0.0, 6.662, 0.0], [-13.463, -3.331, 0.0], [-4.157, 1.648, 38.842]], "species": ["C", "C", "C", "C", "C", "C", "Nb", "Nb", "Nb", "Nb", "Nb", "Nb", "Nb", "Nb", "Nb", "Nb", "Nb", "Nb", "C", "C", "C", "C", "C", "C", "C", "Nb", "Nb", "Nb", "Nb", "Nb", "Nb", "C", "Si", "Si", "Si", "Si", "Si", "Si", "Si", "Si", "Si", "Si", "Si", "Si", "Si", "Si", "Si", "Si", "Si", "Si", "Si", "Si", "Si", "Si", "Si", "Si", "Si", "Si", "Si", "Si", "Si", "Si", "Si", "Si", "Si", "Si", "Si", "Si", "Si", "Si", "Si", "Si", "Si", "Si", "Si", "Si", "Si", "Si", "Si", "Si", "Si", "Si", "Si", "Si", "Si", "Si", "Si", "Si", "Si", "Si", "Si", "Si", "Si", "Si", "Si", "Si", "Si", "Si", "Si", "Si", "Si", "Si", "Si", "Si", "Si", "Si", "Si", "Si", "Si", "Si", "Si", "Si", "Si", "Si", "Si", "Si", "Si", "Si", "Si", "Si", "Si", "Si", "Si", "Si", "Si", "Si", "Si", "Si", "Si", "Si", "Si", "Si", "Si", "Si", "Si", "Si", "Si", "Si", "Si", "Si", "Nb", "Nb", "Nb", "Nb", "Nb", "Nb", "C", "C", "C", "C", "C", "C", "Nb", "C", "Nb", "Nb", "Nb", "Nb", "Nb", "Nb", "Nb", "Nb", "Nb", "Nb", "C", "C", "Nb", "C", "C", "C", "C", "Nb", "Nb", "Nb", "C", "C", "C", "Nb", "Nb", "Nb", "C", "C", "C", "C", "C", "C", "Nb", "Nb", "Nb", "Nb", "Nb", "Nb", "Nb", "Nb", "Nb", "Nb", "Nb", "Nb", "C", "C", "C", "C", "C", "C", "Nb", "Nb", "Nb", "C", "C", "C", "Nb", "Nb", "Nb"], "cartesian_positions_angstrom": [[-3.206, 5.035, -15.604], [-7.704, -1.615, -15.573], [-3.22, 1.704, -15.574], [-7.701, 1.719, -15.574], [-12.168, 1.689, -15.499], [-12.182, -1.609, -15.504], [-5.486, 1.787, -15.449], [-0.979, 5.105, -15.45], [-5.417, 4.954, -15.443], [-9.95, -1.556, -15.431], [-0.948, 1.632, -15.437], [-9.928, 1.633, -15.393], [-7.646, -0.008, -14.128], [-3.268, 0.09, -14.092], [-3.189, 3.345, -14.11], [-7.706, 3.401, -14.101], [-12.122, 3.38, -14.016], [-12.221, 0.037, -14.027], [-5.469, 0.032, -14.042], [-5.45, 3.395, -13.957], [-0.975, 0.027, -13.975], [-9.93, 0.047, -13.969], [-0.967, 3.344, -13.953], [-9.911, 3.359, -13.925], [-3.339, 1.719, -12.628], [-0.945, 5.025, -12.536], [-5.5, 1.686, -12.474], [-1.208, 1.665, -12.492], [-5.599, 5.072, -12.481], [-9.765, -1.586, -12.473], [-9.645, 1.66, -12.421], [-7.683, -1.597, -12.19], [-12.19, -1.756, -11.674], [-12.023, 1.892, -11.639], [-3.215, 5.044, -11.613], [-7.632, 3.206, -11.392], [-7.691, 0.062, -11.143], [-3.47, 1.935, -10.796], [-10.981, -0.0, -10.64], [-0.103, 0.012, -10.577], [-1.684, 3.457, -10.494], [-9.802, 3.322, -10.47], [-5.454, 3.391, -10.452], [-4.504, -0.109, -10.414], [-7.699, -0.033, -8.538], [-11.453, -0.013, -8.306], [-0.033, 0.001, -8.238], [-9.632, 3.307, -8.173], [-1.854, 3.349, -8.18], [-5.757, 3.303, -8.157], [-3.958, -0.058, -8.153], [-7.698, 4.48, -7.501], [-9.546, 1.059, -7.486], [-1.972, 1.085, -7.477], [-5.87, 1.059, -7.459], [-13.382, 1.104, -7.461], [-11.559, -2.221, -7.458], [-3.822, 4.394, -7.413], [-7.693, 4.442, -5.104], [-3.846, 4.442, -5.104], [-5.77, 1.11, -5.104], [0.0, 4.442, -5.104], [-1.923, 1.11, -5.104], [-9.616, 1.11, -5.104], [-11.539, -2.221, -5.104], [-5.77, -1.11, -4.318], [-1.923, 5.552, -4.318], [-3.846, 2.221, -4.318], [-11.539, 2.221, -4.318], [0.0, 2.221, -4.318], [-7.693, 2.221, -4.318], [-9.616, -1.11, -4.318], [-5.77, -1.11, -1.963], [-1.923, 5.552, -1.963], [-3.846, 2.221, -1.963], [-11.539, 2.221, -1.963], [0.0, 2.221, -1.963], [-7.693, 2.221, -1.963], [-9.616, -1.11, -1.963], [-3.846, 0.0, -1.178], [0.0, 6.662, -1.178], [-1.923, 3.331, -1.178], [-9.616, 3.331, -1.178], [-11.539, 0.0, -1.178], [-5.77, 3.331, -1.178], [-7.693, 0.0, -1.178], [-3.846, 0.0, 1.178], [0.0, 6.662, 1.178], [-1.923, 3.331, 1.178], [-9.616, 3.331, 1.178], [-11.539, 0.0, 1.178], [-5.77, 3.331, 1.178], [-7.693, 0.0, 1.178], [-1.923, 1.11, 1.963], [-11.539, -2.221, 1.963], [0.0, 4.442, 1.963], [-7.693, 4.442, 1.963], [-9.616, 1.11, 1.963], [-3.846, 4.442, 1.963], [-5.77, 1.11, 1.963], [-1.923, 1.11, 4.318], [-11.539, -2.221, 4.318], [0.0, 4.442, 4.318], [-7.693, 4.442, 4.318], [-9.616, 1.11, 4.318], [-3.846, 4.442, 4.318], [-5.77, 1.11, 4.318], [0.0, 2.221, 5.104], [-9.616, -1.11, 5.104], [-11.539, 2.221, 5.104], [-5.77, -1.11, 5.104], [-7.693, 2.221, 5.104], [-1.923, 5.552, 5.104], [-3.846, 2.221, 5.104], [-0.008, 2.252, 7.414], [-5.758, -1.12, 7.459], [-3.923, 2.221, 7.468], [-11.436, 2.256, 7.447], [-1.875, 5.571, 7.482], [-7.761, 2.261, 7.483], [-9.604, -1.185, 7.504], [-13.342, -3.29, 8.166], [-7.687, 0.016, 8.165], [-11.528, 0.018, 8.144], [-1.972, 3.3, 8.169], [-3.824, -0.011, 8.239], [-5.855, 3.336, 8.319], [-9.615, 3.311, 8.552], [-12.739, 3.49, 10.419], [-11.777, -0.033, 10.435], [-7.541, 0.018, 10.457], [-2.071, 3.187, 10.485], [-3.764, -0.022, 10.582], [-6.368, 3.387, 10.657], [-0.321, 4.751, 10.77], [-9.662, 3.307, 11.118], [-9.654, 0.244, 11.444], [-0.505, 1.693, 11.676], [-5.292, 1.467, 11.652], [-5.222, 5.165, 11.709], [-11.524, -1.657, 12.43], [-7.702, -1.676, 12.42], [-7.663, 1.746, 12.409], [-2.631, 5.037, 12.468], [-11.803, 1.73, 12.465], [-2.871, 1.678, 12.493], [-0.505, 4.994, 12.594], [-7.399, 0.024, 13.916], [-7.394, 3.362, 13.938], [-2.875, 3.366, 13.914], [-11.839, 0.002, 13.942], [-2.862, 0.02, 13.931], [-5.094, 3.368, 13.978], [-11.818, 3.383, 13.994], [-5.196, 0.012, 14.002], [-0.564, -0.026, 14.055], [-0.642, 3.378, 14.094], [-9.592, 0.039, 14.139], [-9.648, 3.356, 14.133], [-7.372, -1.704, 15.403], [-7.37, 1.762, 15.394], [-2.887, 5.086, 15.404], [-11.869, -1.566, 15.406], [-2.862, 1.619, 15.404], [-5.128, 4.998, 15.47], [-5.131, 1.71, 15.462], [-11.821, 1.613, 15.444], [-0.621, 5.022, 15.54], [-9.6, -1.657, 15.557], [-9.611, 1.709, 15.578], [-0.622, 1.684, 15.562], [-5.242, 3.349, 17.036], [-0.765, 0.011, 17.074], [-9.736, 0.014, 17.107], [-2.883, 0.023, 17.052], [-11.853, 0.026, 17.095], [-7.354, 3.353, 17.057], [-0.518, 3.366, 17.084], [-9.466, 3.365, 17.107], [-4.985, 0.028, 17.034], [-5.111, 1.68, 18.593], [-0.638, 5.024, 18.632], [-9.61, -1.64, 18.624], [-0.635, 1.687, 18.635], [-9.603, 1.68, 18.646], [-5.118, 5.021, 18.61], [-2.832, 1.612, 18.74], [-11.813, 1.614, 18.756], [-7.306, -1.722, 18.731], [-2.921, 5.094, 18.741], [-11.899, -1.563, 18.742], [-7.4, 1.754, 18.734], [-0.688, 3.426, 20.079], [-9.646, 3.423, 20.082], [-5.163, 0.094, 20.071], [-0.596, -0.053, 20.082], [-9.56, -0.062, 20.084], [-5.072, 3.272, 20.071], [-2.873, 3.345, 20.202], [-11.861, 3.362, 20.186], [-7.359, 0.02, 20.175], [-2.88, 0.028, 20.218], [-11.855, 0.017, 20.208], [-7.356, 3.346, 20.182], [-3.009, 1.674, 21.775], [-11.99, 1.688, 21.741], [-7.484, -1.657, 21.735], [-0.643, 5.024, 21.762], [-9.602, -1.65, 21.732], [-5.115, 1.684, 21.754], [-11.716, -1.634, 21.737], [-7.23, 1.696, 21.738], [-2.761, 5.031, 21.77]]}}, {"contact_face": "(010)", "contact_strains_percent": [5.1, -3.2], "area_angstrom2": 115.3, "formula": "C59Nb79Si141", "electron_barrier_eV": 0.48, "hole_barrier_eV": 0.64, "interface_energy_J_per_m2": 1.31, "rough_electron_barriers_at_the_semiconductors_upper_and_lower_faces_from_the_field_in_its_middle_eV": [0.58, 0.38], "k_mesh": [4, 2, 1], "largest_force_eV_per_angstrom": 0.065, "relaxation_settled": true, "thickest_mixed_layer_angstrom": 0.6, "contact_atoms": 138, "contact_atoms_over_3.6_angstrom_from_the_semiconductors": 87, "structure_from_the_learned_potential": {"lattice_angstrom": [[-1.923, 9.993, 0.0], [-11.539, 0.0, 0.0], [-3.181, -1.282, 39.234]], "species": ["C", "C", "C", "C", "C", "C", "C", "Nb", "C", "Nb", "Nb", "Nb", "Nb", "Nb", "Nb", "Nb", "Nb", "Nb", "Nb", "Nb", "Nb", "C", "Nb", "Nb", "C", "C", "C", "C", "Nb", "C", "C", "C", "Nb", "Nb", "Nb", "C", "Nb", "Nb", "Nb", "Nb", "Nb", "C", "C", "Si", "Si", "Si", "Si", "Si", "Si", "Si", "Si", "Si", "Si", "Si", "Si", "Si", "Si", "Si", "Si", "Si", "Si", "Si", "Si", "Si", "Si", "Si", "Si", "Si", "Si", "Si", "Si", "Si", "Si", "Si", "Si", "Si", "Si", "Si", "Si", "Si", "Si", "Si", "Si", "Si", "Si", "Si", "Si", "Si", "Si", "Si", "Si", "Si", "Si", "Si", "Si", "Si", "Si", "Si", "Si", "Si", "Si", "Si", "Si", "Si", "Si", "Si", "Si", "Si", "Si", "Si", "Si", "Si", "Si", "Si", "Si", "Si", "Si", "Si", "Si", "Si", "Si", "Si", "Si", "Si", "Si", "Si", "Si", "Si", "Si", "Si", "Si", "Si", "Si", "Si", "Si", "Si", "Si", "Si", "Si", "Si", "Si", "Si", "Si", "Si", "Si", "Si", "Si", "Si", "Si", "Si", "Si", "Si", "Si", "Si", "Si", "Si", "Si", "Si", "Si", "Si", "Si", "Si", "Si", "Si", "Si", "Si", "Si", "Si", "Si", "Si", "Si", "Si", "Si", "Si", "Si", "Si", "Si", "Si", "Si", "Si", "Si", "Si", "Si", "Nb", "Nb", "Nb", "Nb", "Nb", "Nb", "Nb", "Si", "C", "C", "C", "C", "C", "C", "Nb", "Nb", "Nb", "C", "C", "Nb", "Nb", "Nb", "Nb", "Nb", "Nb", "Nb", "Nb", "Nb", "Nb", "C", "Nb", "C", "C", "Nb", "C", "C", "C", "Nb", "C", "C", "Nb", "Nb", "Nb", "Nb", "C", "C", "C", "C", "Nb", "Nb", "Nb", "Nb", "C", "C", "C", "C", "C", "C", "C", "C", "Nb", "Nb", "Nb", "Nb", "Nb", "Nb", "Nb", "Nb", "Nb", "Nb", "Nb", "Nb", "Nb", "Nb", "Nb", "Nb", "C", "C", "C", "C", "C", "C", "C", "C", "Nb", "Nb", "Nb", "Nb", "C", "C", "C", "C", "Nb", "Nb", "Nb", "Nb"], "cartesian_positions_angstrom": [[-9.522, 8.718, -15.685], [-11.448, 3.691, -15.672], [-1.87, 6.207, -15.675], [-9.498, 1.174, -15.666], [-7.606, 6.185, -15.66], [-3.778, 8.686, -15.65], [-5.681, 3.698, -15.618], [-13.308, 9.915, -15.63], [-3.749, 1.188, -15.604], [-11.498, 7.46, -15.632], [-1.896, 2.445, -15.586], [-7.54, 9.94, -15.581], [-7.651, 2.462, -15.554], [-5.741, 7.456, -15.558], [-9.462, 4.921, -15.562], [-3.716, 4.907, -15.542], [-8.602, 7.449, -14.222], [-12.361, 4.942, -14.219], [-2.867, 7.407, -14.199], [-10.53, 2.415, -14.187], [-6.574, 4.923, -14.16], [-12.367, 8.674, -14.161], [-10.401, 9.956, -14.151], [-4.685, 9.934, -14.106], [-10.514, 6.213, -14.109], [-6.646, 8.683, -14.083], [-0.854, 1.14, -14.093], [-2.788, 3.725, -14.033], [-4.769, 2.418, -14.041], [-8.568, 3.704, -14.014], [-6.643, 1.203, -14.014], [-4.747, 6.21, -14.006], [-13.417, 9.796, -12.681], [-11.245, 7.568, -12.645], [-1.645, 2.518, -12.63], [-11.477, 3.702, -12.619], [-7.646, 9.87, -12.573], [-9.758, 4.855, -12.558], [-7.532, 2.555, -12.497], [-3.943, 4.844, -12.492], [-5.817, 7.439, -12.48], [-5.745, 3.743, -12.373], [-9.453, 8.668, -12.175], [-3.759, 1.388, -11.693], [-2.03, 6.853, -11.69], [-8.561, 7.005, -11.686], [-9.53, 1.038, -11.652], [-3.908, 8.874, -11.577], [-7.592, 0.096, -10.808], [-11.663, 3.696, -10.764], [-6.322, 3.998, -10.596], [-4.103, 6.605, -10.55], [-11.572, 6.089, -10.534], [-6.02, 9.406, -10.512], [-9.152, 3.245, -10.516], [-2.847, 3.402, -10.509], [-11.607, 1.189, -10.495], [-6.837, 6.3, -10.324], [-9.605, 9.963, -8.386], [-5.754, 3.337, -8.347], [-11.558, 0.185, -8.313], [-2.041, 3.336, -8.273], [-11.522, 6.628, -8.254], [-5.818, 9.92, -8.23], [-3.841, 6.694, -8.22], [-9.526, 3.331, -8.196], [-7.6, 6.631, -8.145], [-1.897, 7.857, -7.554], [-5.795, 1.107, -7.521], [-9.582, 7.756, -7.518], [-11.558, 4.396, -7.485], [-9.571, 1.104, -7.466], [-1.993, 1.122, -7.472], [-3.889, 4.474, -7.434], [-7.63, 4.42, -7.403], [-5.735, 7.767, -7.378], [-7.693, 4.442, -5.104], [-9.616, 7.773, -5.104], [-9.616, 1.11, -5.104], [-3.846, 4.442, -5.104], [-5.77, 7.773, -5.104], [-5.77, 1.11, -5.104], [-11.539, 4.442, -5.104], [-1.923, 7.773, -5.104], [-1.923, 1.11, -5.104], [-5.77, 5.552, -4.318], [-7.693, 8.883, -4.318], [-7.693, 2.221, -4.318], [-1.923, 5.552, -4.318], [-3.846, 8.883, -4.318], [-3.846, 2.221, -4.318], [-9.616, 5.552, -4.318], [-11.539, 8.883, -4.318], [-11.539, 2.221, -4.318], [-5.77, 5.552, -1.963], [-7.693, 8.883, -1.963], [-7.693, 2.221, -1.963], [-1.923, 5.552, -1.963], [-3.846, 8.883, -1.963], [-3.846, 2.221, -1.963], [-9.616, 5.552, -1.963], [-11.539, 8.883, -1.963], [-11.539, 2.221, -1.963], [-3.846, 6.662, -1.178], [-5.77, 9.993, -1.178], [-5.77, 3.331, -1.178], [-11.539, 6.662, -1.178], [-1.923, 9.993, -1.178], [-1.923, 3.331, -1.178], [-7.693, 6.662, -1.178], [-9.616, 9.993, -1.178], [-9.616, 3.331, -1.178], [-3.846, 6.662, 1.178], [-5.77, 9.993, 1.178], [-5.77, 3.331, 1.178], [-11.539, 6.662, 1.178], [-1.923, 9.993, 1.178], [-1.923, 3.331, 1.178], [-7.693, 6.662, 1.178], [-9.616, 9.993, 1.178], [-9.616, 3.331, 1.178], [-1.923, 7.773, 1.963], [-1.923, 1.11, 1.963], [-3.846, 4.442, 1.963], [-9.616, 7.773, 1.963], [-9.616, 1.11, 1.963], [-11.539, 4.442, 1.963], [-5.77, 7.773, 1.963], [-5.77, 1.11, 1.963], [-7.693, 4.442, 1.963], [-1.923, 7.773, 4.318], [-1.923, 1.11, 4.318], [-3.846, 4.442, 4.318], [-9.616, 7.773, 4.318], [-9.616, 1.11, 4.318], [-11.539, 4.442, 4.318], [-5.77, 7.773, 4.318], [-5.77, 1.11, 4.318], [-7.693, 4.442, 4.318], [-11.539, 8.883, 5.104], [-11.539, 2.221, 5.104], [-1.923, 5.552, 5.104], [-7.693, 8.883, 5.104], [-7.693, 2.221, 5.104], [-9.616, 5.552, 5.104], [-3.846, 8.883, 5.104], [-3.846, 2.221, 5.104], [-5.77, 5.552, 5.104], [-3.854, 8.901, 7.411], [-3.865, 2.219, 7.429], [-7.731, 8.859, 7.435], [-7.688, 2.159, 7.43], [-11.581, 8.888, 7.449], [-5.754, 5.539, 7.488], [-1.902, 5.547, 7.502], [-11.533, 2.269, 7.504], [-9.618, 5.565, 7.559], [-5.801, 9.98, 8.116], [-3.811, 6.7, 8.208], [-5.789, 3.286, 8.226], [-0.054, 0.048, 8.224], [-7.658, 6.676, 8.273], [-9.639, 9.925, 8.279], [-1.987, 3.301, 8.298], [-9.531, 3.301, 8.322], [-11.569, 6.722, 8.386], [-3.76, -0.003, 10.408], [-3.425, 7.007, 10.483], [-8.651, 2.934, 10.52], [-0.391, 0.232, 10.541], [-6.128, 3.158, 10.555], [-9.746, 9.409, 10.619], [-7.503, 6.831, 10.62], [-11.608, 7.676, 10.642], [-2.242, 3.123, 10.666], [-11.713, 4.479, 10.798], [-5.18, 1.311, 11.612], [-5.058, 8.145, 11.648], [-7.544, 4.752, 11.698], [-2.389, 5.318, 11.74], [-9.549, 7.076, 11.745], [-11.677, 2.276, 11.763], [-9.888, 0.01, 11.765], [-2.284, 1.008, 12.429], [-7.72, 8.804, 12.448], [-2.212, 8.428, 12.472], [-7.802, 1.281, 12.525], [-4.17, 3.599, 12.573], [-9.806, 3.759, 12.663], [-11.692, 6.175, 12.755], [-5.948, 6.189, 13.025], [-3.091, 9.86, 13.981], [-3.085, 2.405, 14.016], [-8.86, 9.915, 14.035], [-5.007, 4.907, 14.079], [-6.978, 7.42, 14.071], [-8.86, 2.434, 14.079], [-10.837, 1.144, 14.116], [-1.137, 3.642, 14.136], [-10.737, 8.703, 14.144], [-12.709, 7.424, 14.148], [-10.789, 4.904, 14.197], [-6.916, 3.736, 14.215], [-8.897, 6.187, 14.23], [-3.103, 6.087, 14.23], [-4.985, 8.619, 14.231], [-5.066, 1.179, 14.234], [-2.192, 1.175, 15.523], [-7.938, 1.205, 15.562], [-2.107, 8.636, 15.568], [-7.857, 8.654, 15.57], [-4.009, 3.621, 15.605], [-11.747, 9.908, 15.616], [-9.776, 3.638, 15.628], [-11.76, 2.399, 15.628], [-2.12, 4.88, 15.659], [-11.786, 6.183, 15.659], [-5.981, 9.908, 15.672], [-9.826, 7.441, 15.673], [-7.903, 4.923, 15.692], [-6.002, 6.179, 15.678], [-5.987, 2.428, 15.696], [-4.044, 7.394, 15.708], [-7.053, 3.573, 17.267], [-1.286, 3.556, 17.23], [-5.144, 8.579, 17.27], [-10.909, 8.588, 17.236], [-3.082, 2.392, 17.233], [-8.853, 2.393, 17.25], [-12.72, 7.428, 17.255], [-6.956, 7.436, 17.262], [-2.975, 6.242, 17.266], [-8.747, 6.261, 17.265], [-10.664, 1.243, 17.219], [-4.891, 1.253, 17.272], [-2.121, 4.897, 18.833], [-7.908, 4.913, 18.847], [-11.749, 9.914, 18.829], [-5.982, 9.914, 18.846], [-5.977, 2.412, 18.848], [-11.742, 2.405, 18.825], [-4.05, 7.41, 18.836], [-9.828, 7.422, 18.838], [-6.059, 6.171, 18.916], [-11.82, 6.17, 18.913], [-2.204, 1.179, 18.917], [-7.979, 1.177, 18.928], [-3.974, 3.648, 18.921], [-9.746, 3.645, 18.922], [-2.05, 8.65, 18.916], [-7.829, 8.653, 18.929], [-1.09, 3.642, 20.324], [-6.871, 3.646, 20.338], [-10.71, 8.654, 20.329], [-4.939, 8.65, 20.323], [-3.168, 6.17, 20.322], [-8.944, 6.179, 20.332], [-10.858, 1.176, 20.327], [-5.096, 1.176, 20.345], [-5.022, 4.91, 20.406], [-10.785, 4.907, 20.41], [-3.091, 9.911, 20.405], [-8.868, 9.913, 20.431], [-3.088, 2.411, 20.418], [-8.86, 2.407, 20.427], [-12.702, 7.41, 20.4], [-6.947, 7.416, 20.414], [-4.191, 3.576, 21.994], [-9.952, 3.573, 22.001], [-2.241, 8.576, 21.991], [-8.021, 8.571, 22.018], [-11.738, 2.406, 22.007], [-5.993, 2.412, 22.017], [-9.821, 7.412, 22.006], [-4.051, 7.404, 21.968], [-11.621, 6.256, 21.983], [-5.87, 6.255, 21.983], [-7.789, 1.248, 22.039], [-1.999, 1.247, 22.002]]}, "structure_relaxed_in_r2scan": {"lattice_angstrom": [[-1.923, 9.993, 0.0], [-11.539, 0.0, 0.0], [-3.169, -1.254, 39.252]], "species": ["C", "C", "C", "C", "C", "C", "C", "Nb", "C", "Nb", "Nb", "Nb", "Nb", "Nb", "Nb", "Nb", "Nb", "Nb", "Nb", "Nb", "Nb", "C", "Nb", "Nb", "C", "C", "C", "C", "Nb", "C", "C", "C", "Nb", "Nb", "Nb", "C", "Nb", "Nb", "Nb", "Nb", "Nb", "C", "C", "Si", "Si", "Si", "Si", "Si", "Si", "Si", "Si", "Si", "Si", "Si", "Si", "Si", "Si", "Si", "Si", "Si", "Si", "Si", "Si", "Si", "Si", "Si", "Si", "Si", "Si", "Si", "Si", "Si", "Si", "Si", "Si", "Si", "Si", "Si", "Si", "Si", "Si", "Si", "Si", "Si", "Si", "Si", "Si", "Si", "Si", "Si", "Si", "Si", "Si", "Si", "Si", "Si", "Si", "Si", "Si", "Si", "Si", "Si", "Si", "Si", "Si", "Si", "Si", "Si", "Si", "Si", "Si", "Si", "Si", "Si", "Si", "Si", "Si", "Si", "Si", "Si", "Si", "Si", "Si", "Si", "Si", "Si", "Si", "Si", "Si", "Si", "Si", "Si", "Si", "Si", "Si", "Si", "Si", "Si", "Si", "Si", "Si", "Si", "Si", "Si", "Si", "Si", "Si", "Si", "Si", "Si", "Si", "Si", "Si", "Si", "Si", "Si", "Si", "Si", "Si", "Si", "Si", "Si", "Si", "Si", "Si", "Si", "Si", "Si", "Si", "Si", "Si", "Si", "Si", "Si", "Si", "Si", "Si", "Si", "Si", "Si", "Si", "Si", "Si", "Nb", "Nb", "Nb", "Nb", "Nb", "Nb", "Nb", "Si", "C", "C", "C", "C", "C", "C", "Nb", "Nb", "Nb", "C", "C", "Nb", "Nb", "Nb", "Nb", "Nb", "Nb", "Nb", "Nb", "Nb", "Nb", "C", "Nb", "C", "C", "Nb", "C", "C", "C", "Nb", "C", "C", "Nb", "Nb", "Nb", "Nb", "C", "C", "C", "C", "Nb", "Nb", "Nb", "Nb", "C", "C", "C", "C", "C", "C", "C", "C", "Nb", "Nb", "Nb", "Nb", "Nb", "Nb", "Nb", "Nb", "Nb", "Nb", "Nb", "Nb", "Nb", "Nb", "Nb", "Nb", "C", "C", "C", "C", "C", "C", "C", "C", "Nb", "Nb", "Nb", "Nb", "C", "C", "C", "C", "Nb", "Nb", "Nb", "Nb"], "cartesian_positions_angstrom": [[-9.521, 8.71, -15.7], [-11.451, 3.674, -15.697], [-1.873, 6.194, -15.687], [-9.504, 1.153, -15.681], [-7.612, 6.161, -15.685], [-3.788, 8.667, -15.667], [-5.689, 3.675, -15.644], [-13.313, 9.911, -15.625], [-3.748, 1.166, -15.627], [-11.516, 7.438, -15.623], [-1.902, 2.428, -15.59], [-7.537, 9.931, -15.557], [-7.689, 2.426, -15.558], [-5.747, 7.425, -15.54], [-9.46, 4.894, -15.567], [-3.704, 4.889, -15.529], [-8.581, 7.413, -14.264], [-12.345, 4.923, -14.244], [-2.864, 7.399, -14.204], [-10.54, 2.417, -14.192], [-6.57, 4.887, -14.169], [-12.382, 8.658, -14.166], [-10.412, 9.936, -14.152], [-4.688, 9.9, -14.14], [-10.51, 6.212, -14.135], [-6.635, 8.661, -14.082], [-0.857, 1.126, -14.119], [-2.788, 3.703, -14.053], [-4.78, 2.387, -14.044], [-8.575, 3.687, -14.036], [-6.644, 1.176, -14.028], [-4.746, 6.185, -14.002], [-13.426, 9.791, -12.679], [-11.222, 7.57, -12.647], [-1.652, 2.517, -12.67], [-11.494, 3.699, -12.623], [-7.666, 9.817, -12.562], [-9.782, 4.859, -12.586], [-7.546, 2.535, -12.538], [-3.963, 4.797, -12.509], [-5.793, 7.417, -12.456], [-5.771, 3.736, -12.38], [-9.445, 8.652, -12.111], [-3.799, 1.461, -11.629], [-2.007, 7.05, -11.614], [-8.514, 7.007, -11.717], [-9.523, 1.025, -11.601], [-3.924, 8.895, -11.581], [-7.627, 0.068, -10.764], [-11.765, 3.699, -10.764], [-6.402, 3.954, -10.593], [-4.062, 6.552, -10.582], [-11.615, 6.06, -10.539], [-5.985, 9.412, -10.524], [-9.166, 3.231, -10.529], [-2.898, 3.35, -10.49], [-11.597, 1.245, -10.458], [-6.874, 6.27, -10.304], [-9.595, 9.969, -8.356], [-5.763, 3.332, -8.352], [-11.554, 0.189, -8.301], [-2.034, 3.333, -8.267], [-11.513, 6.631, -8.269], [-5.817, 9.928, -8.243], [-3.848, 6.683, -8.242], [-9.525, 3.336, -8.208], [-7.61, 6.646, -8.137], [-1.9, 7.849, -7.563], [-5.787, 1.11, -7.501], [-9.588, 7.764, -7.506], [-11.552, 4.407, -7.491], [-9.567, 1.115, -7.458], [-1.992, 1.121, -7.463], [-3.893, 4.471, -7.441], [-7.63, 4.428, -7.404], [-5.734, 7.774, -7.383], [-7.693, 4.442, -5.104], [-9.616, 7.773, -5.104], [-9.616, 1.11, -5.104], [-3.846, 4.442, -5.104], [-5.77, 7.773, -5.104], [-5.77, 1.11, -5.104], [-11.539, 4.442, -5.104], [-1.923, 7.773, -5.104], [-1.923, 1.11, -5.104], [-5.77, 5.552, -4.318], [-7.693, 8.883, -4.318], [-7.693, 2.221, -4.318], [-1.923, 5.552, -4.318], [-3.846, 8.883, -4.318], [-3.846, 2.221, -4.318], [-9.616, 5.552, -4.318], [-11.539, 8.883, -4.318], [-11.539, 2.221, -4.318], [-5.77, 5.552, -1.963], [-7.693, 8.883, -1.963], [-7.693, 2.221, -1.963], [-1.923, 5.552, -1.963], [-3.846, 8.883, -1.963], [-3.846, 2.221, -1.963], [-9.616, 5.552, -1.963], [-11.539, 8.883, -1.963], [-11.539, 2.221, -1.963], [-3.846, 6.662, -1.178], [-5.77, 9.993, -1.178], [-5.77, 3.331, -1.178], [-11.539, 6.662, -1.178], [-1.923, 9.993, -1.178], [-1.923, 3.331, -1.178], [-7.693, 6.662, -1.178], [-9.616, 9.993, -1.178], [-9.616, 3.331, -1.178], [-3.846, 6.662, 1.178], [-5.77, 9.993, 1.178], [-5.77, 3.331, 1.178], [-11.539, 6.662, 1.178], [-1.923, 9.993, 1.178], [-1.923, 3.331, 1.178], [-7.693, 6.662, 1.178], [-9.616, 9.993, 1.178], [-9.616, 3.331, 1.178], [-1.923, 7.773, 1.963], [-1.923, 1.11, 1.963], [-3.846, 4.442, 1.963], [-9.616, 7.773, 1.963], [-9.616, 1.11, 1.963], [-11.539, 4.442, 1.963], [-5.77, 7.773, 1.963], [-5.77, 1.11, 1.963], [-7.693, 4.442, 1.963], [-1.923, 7.773, 4.318], [-1.923, 1.11, 4.318], [-3.846, 4.442, 4.318], [-9.616, 7.773, 4.318], [-9.616, 1.11, 4.318], [-11.539, 4.442, 4.318], [-5.77, 7.773, 4.318], [-5.77, 1.11, 4.318], [-7.693, 4.442, 4.318], [-11.539, 8.883, 5.104], [-11.539, 2.221, 5.104], [-1.923, 5.552, 5.104], [-7.693, 8.883, 5.104], [-7.693, 2.221, 5.104], [-9.616, 5.552, 5.104], [-3.846, 8.883, 5.104], [-3.846, 2.221, 5.104], [-5.77, 5.552, 5.104], [-3.87, 8.903, 7.411], [-3.866, 2.21, 7.434], [-7.73, 8.861, 7.43], [-7.709, 2.158, 7.423], [-11.581, 8.852, 7.458], [-5.765, 5.542, 7.488], [-1.905, 5.539, 7.498], [-11.556, 2.25, 7.499], [-9.625, 5.55, 7.531], [-5.812, 9.976, 8.159], [-3.817, 6.703, 8.184], [-5.805, 3.28, 8.202], [-0.058, 0.029, 8.23], [-7.681, 6.673, 8.246], [-9.646, 9.917, 8.272], [-1.993, 3.303, 8.313], [-9.566, 3.292, 8.298], [-11.558, 6.669, 8.399], [-3.833, -0.038, 10.473], [-3.439, 6.998, 10.453], [-8.702, 2.96, 10.512], [-0.363, 0.258, 10.552], [-6.202, 3.092, 10.509], [-9.715, 9.373, 10.617], [-7.544, 6.813, 10.582], [-11.602, 7.668, 10.643], [-2.213, 3.149, 10.68], [-11.651, 4.565, 10.7], [-5.164, 1.365, 11.677], [-5.036, 8.12, 11.671], [-7.416, 4.742, 11.692], [-2.382, 5.375, 11.734], [-9.528, 7.067, 11.76], [-11.634, 2.325, 11.744], [-9.885, 0.024, 11.756], [-2.235, 1.046, 12.437], [-7.712, 8.797, 12.443], [-2.204, 8.463, 12.516], [-7.777, 1.246, 12.555], [-4.096, 3.608, 12.634], [-9.748, 3.786, 12.669], [-11.69, 6.173, 12.784], [-5.877, 6.19, 13.006], [-3.075, 9.888, 14.011], [-3.065, 2.417, 14.042], [-8.862, 9.91, 14.056], [-4.989, 4.912, 14.134], [-6.947, 7.406, 14.106], [-8.834, 2.444, 14.096], [-10.822, 1.159, 14.116], [-1.108, 3.667, 14.194], [-10.739, 8.712, 14.194], [-12.697, 7.426, 14.165], [-10.766, 4.921, 14.23], [-6.889, 3.726, 14.243], [-8.909, 6.201, 14.28], [-3.071, 6.106, 14.244], [-4.972, 8.627, 14.237], [-5.049, 1.18, 14.253], [-2.176, 1.186, 15.522], [-7.942, 1.203, 15.578], [-2.087, 8.648, 15.578], [-7.829, 8.666, 15.57], [-3.997, 3.636, 15.615], [-11.749, 9.919, 15.645], [-9.759, 3.642, 15.633], [-11.744, 2.414, 15.659], [-2.099, 4.898, 15.7], [-11.78, 6.193, 15.677], [-5.959, 9.914, 15.686], [-9.821, 7.448, 15.706], [-7.896, 4.926, 15.713], [-6.0, 6.175, 15.684], [-5.988, 2.418, 15.728], [-4.031, 7.405, 15.727], [-7.071, 3.572, 17.284], [-1.29, 3.558, 17.268], [-5.136, 8.58, 17.288], [-10.904, 8.591, 17.27], [-3.064, 2.405, 17.264], [-8.849, 2.4, 17.276], [-12.711, 7.435, 17.282], [-6.942, 7.443, 17.283], [-2.956, 6.251, 17.285], [-8.726, 6.268, 17.296], [-10.649, 1.255, 17.236], [-4.851, 1.27, 17.282], [-2.114, 4.91, 18.846], [-7.904, 4.918, 18.86], [-11.744, 9.92, 18.843], [-5.97, 9.918, 18.854], [-5.971, 2.414, 18.847], [-11.74, 2.407, 18.826], [-4.046, 7.415, 18.84], [-9.816, 7.428, 18.839], [-6.054, 6.176, 18.949], [-11.812, 6.18, 18.947], [-2.191, 1.184, 18.95], [-7.973, 1.182, 18.954], [-3.965, 3.66, 18.95], [-9.747, 3.649, 18.956], [-2.047, 8.657, 18.944], [-7.82, 8.662, 18.948], [-1.081, 3.649, 20.332], [-6.862, 3.656, 20.338], [-10.697, 8.663, 20.334], [-4.928, 8.654, 20.327], [-3.162, 6.171, 20.333], [-8.932, 6.185, 20.334], [-10.85, 1.181, 20.327], [-5.091, 1.178, 20.331], [-5.021, 4.917, 20.422], [-10.777, 4.913, 20.429], [-3.077, 9.914, 20.425], [-8.854, 9.921, 20.446], [-3.084, 2.417, 20.438], [-8.851, 2.416, 20.449], [-12.697, 7.419, 20.429], [-6.944, 7.421, 20.433], [-4.19, 3.577, 21.988], [-9.958, 3.575, 22.011], [-2.256, 8.573, 22.0], [-8.034, 8.57, 22.021], [-11.735, 2.413, 22.017], [-5.983, 2.418, 22.027], [-9.818, 7.426, 22.028], [-4.053, 7.417, 21.98], [-11.592, 6.273, 21.985], [-5.849, 6.266, 22.001], [-7.771, 1.265, 22.043], [-1.992, 1.259, 22.002]]}}, {"contact_face": "(001)", "contact_strains_percent": [5.3, 5.1], "area_angstrom2": 115.3, "formula": "C52Nb74Si137", "electron_barrier_eV": 0.33, "hole_barrier_eV": 0.79, "interface_energy_J_per_m2": 0.93, "depth_of_the_deepest_atom_whose_bonding_differs_from_the_bulks_angstrom": 3.9, "k_mesh": [4, 4, 1], "largest_force_eV_per_angstrom": 0.099, "relaxation_settled": true, "thickest_mixed_layer_angstrom": 0.8, "contact_atoms": 126, "contact_atoms_over_3.6_angstrom_from_the_semiconductors": 79, "structure_from_the_learned_potential": {"lattice_angstrom": [[11.539, 0.0, 0.0], [-5.77, 9.993, 0.0], [0.676, 3.66, 37.828]], "species": ["Nb", "Nb", "Nb", "Nb", "Nb", "Nb", "Nb", "Nb", "Nb", "Nb", "Nb", "Nb", "C", "C", "C", "C", "C", "C", "C", "C", "C", "C", "C", "C", "Nb", "Nb", "Nb", "Nb", "Nb", "Nb", "Nb", "Nb", "Nb", "Nb", "Nb", "Nb", "Si", "Si", "Si", "Si", "Si", "Si", "Si", "Si", "Si", "Si", "Si", "Si", "Si", "Nb", "Nb", "Si", "Si", "Si", "Si", "Si", "Si", "Si", "Si", "Si", "Si", "Si", "Si", "Si", "Si", "Si", "Si", "Si", "Si", "Si", "Si", "Si", "Si", "Si", "Si", "Si", "Si", "Si", "Si", "Si", "Si", "Si", "Si", "Si", "Si", "Si", "Si", "Si", "Si", "Si", "Si", "Si", "Si", "Si", "Si", "Si", "Si", "Si", "Si", "Si", "Si", "Si", "Si", "Si", "Si", "Si", "Si", "Si", "Si", "Si", "Si", "Si", "Si", "Si", "Si", "Si", "Si", "Si", "Si", "Si", "Si", "Si", "Si", "Si", "Si", "Si", "Si", "Si", "Si", "Si", "Si", "Si", "Si", "Si", "Si", "Si", "Si", "Si", "Si", "Si", "Si", "Si", "Si", "Si", "Si", "Si", "Si", "Si", "Si", "Si", "Si", "Si", "Si", "Si", "Si", "Si", "Si", "Si", "Si", "Si", "Si", "Si", "Si", "Si", "Si", "Si", "Si", "Si", "Si", "Si", "Si", "Si", "Si", "Si", "Si", "Nb", "Nb", "Nb", "Nb", "Nb", "Nb", "Nb", "Nb", "Nb", "Nb", "Nb", "Nb", "C", "C", "C", "C", "C", "C", "C", "C", "C", "C", "C", "C", "Nb", "Nb", "Nb", "Nb", "Nb", "Nb", "Nb", "Nb", "Nb", "Nb", "Nb", "Nb", "C", "C", "C", "C", "C", "C", "C", "C", "Nb", "Nb", "Nb", "Nb", "Nb", "Nb", "Nb", "Nb", "Nb", "Nb", "Nb", "Nb", "C", "C", "C", "C", "C", "C", "C", "C", "C", "C", "C", "C", "Nb", "Nb", "Nb", "Nb", "Nb", "Nb", "Nb", "Nb", "Nb", "Nb", "Nb", "Nb", "C", "C", "C", "C", "C", "C", "C", "C"], "cartesian_positions_angstrom": [[8.965, 0.913, -15.161], [5.879, 9.07, -15.147], [8.745, 4.128, -15.141], [0.07, 9.128, -15.131], [0.32, 2.302, -15.125], [2.954, 4.12, -15.117], [6.078, 2.318, -15.104], [0.352, 5.909, -15.084], [-2.555, 7.318, -15.087], [6.11, 5.931, -15.092], [3.223, 7.31, -15.084], [3.206, 0.904, -15.076], [-1.671, 5.763, -13.964], [4.076, 9.044, -13.954], [9.842, 2.438, -13.942], [7.003, 4.126, -13.914], [1.251, 7.465, -13.902], [6.956, 0.809, -13.903], [1.226, 0.743, -13.894], [4.074, 2.415, -13.884], [4.116, 5.8, -13.884], [-1.691, 9.112, -13.872], [6.992, 7.464, -13.873], [1.19, 4.157, -13.851], [5.069, 4.1, -12.928], [-0.777, 4.085, -12.873], [2.16, 9.171, -12.884], [10.808, 0.656, -12.841], [-0.664, 7.412, -12.752], [-3.589, 9.126, -12.762], [7.979, 2.439, -12.751], [2.093, 2.486, -12.76], [7.94, 5.804, -12.692], [2.255, 5.841, -12.642], [5.104, 7.45, -12.602], [5.048, 0.707, -12.593], [-0.232, 2.245, -10.934], [3.309, 3.994, -10.942], [8.952, 0.929, -10.929], [-1.514, 5.741, -10.882], [6.181, 5.31, -10.793], [5.423, 2.718, -10.702], [0.527, 9.299, -10.735], [5.719, 9.332, -10.67], [3.277, 0.642, -10.674], [9.281, 3.505, -10.628], [-4.279, 7.444, -10.651], [0.822, 6.934, -10.574], [4.027, 6.142, -10.493], [3.023, 8.525, -10.24], [-1.767, 8.121, -10.165], [1.873, 2.388, -10.06], [5.764, 3.3, -8.392], [0.006, 6.641, -8.34], [5.715, 9.949, -8.341], [-3.875, 6.763, -8.349], [1.888, 9.993, -8.334], [9.524, 3.345, -8.285], [3.831, 0.081, -8.283], [3.839, 6.684, -8.176], [1.894, 3.31, -7.98], [7.639, 4.501, -7.528], [9.572, 1.108, -7.488], [-1.922, 7.813, -7.485], [1.871, 7.79, -7.457], [-0.09, 4.447, -7.471], [5.774, 1.126, -7.474], [3.877, 4.423, -7.461], [5.767, 7.801, -7.424], [1.867, 1.035, -7.402], [7.693, 4.442, -5.104], [5.77, 7.773, -5.104], [9.616, 1.11, -5.104], [0.0, 4.442, -5.104], [-1.923, 7.773, -5.104], [1.923, 1.11, -5.104], [3.846, 4.442, -5.104], [1.923, 7.773, -5.104], [5.77, 1.11, -5.104], [-1.923, 5.552, -4.318], [-3.846, 8.883, -4.318], [0.0, 2.221, -4.318], [1.923, 5.552, -4.318], [0.0, 8.883, -4.318], [3.846, 2.221, -4.318], [5.77, 5.552, -4.318], [3.846, 8.883, -4.318], [7.693, 2.221, -4.318], [-1.923, 5.552, -1.963], [-3.846, 8.883, -1.963], [0.0, 2.221, -1.963], [1.923, 5.552, -1.963], [0.0, 8.883, -1.963], [3.846, 2.221, -1.963], [5.77, 5.552, -1.963], [3.846, 8.883, -1.963], [7.693, 2.221, -1.963], [0.0, 6.662, -1.178], [-1.923, 9.993, -1.178], [1.923, 3.331, -1.178], [3.846, 6.662, -1.178], [1.923, 9.993, -1.178], [5.77, 3.331, -1.178], [-3.846, 6.662, -1.178], [0.0, 0.0, -1.178], [-1.923, 3.331, -1.178], [0.0, 6.662, 1.178], [-1.923, 9.993, 1.178], [1.923, 3.331, 1.178], [3.846, 6.662, 1.178], [1.923, 9.993, 1.178], [5.77, 3.331, 1.178], [-3.846, 6.662, 1.178], [5.77, 9.993, 1.178], [-1.923, 3.331, 1.178], [1.923, 7.773, 1.963], [5.77, 1.11, 1.963], [3.846, 4.442, 1.963], [5.77, 7.773, 1.963], [9.616, 1.11, 1.963], [7.693, 4.442, 1.963], [-1.923, 7.773, 1.963], [1.923, 1.11, 1.963], [0.0, 4.442, 1.963], [1.923, 7.773, 4.318], [5.77, 1.11, 4.318], [3.846, 4.442, 4.318], [5.77, 7.773, 4.318], [9.616, 1.11, 4.318], [7.693, 4.442, 4.318], [-1.923, 7.773, 4.318], [1.923, 1.11, 4.318], [0.0, 4.442, 4.318], [3.846, 8.883, 5.104], [7.693, 2.221, 5.104], [5.77, 5.552, 5.104], [-3.846, 8.883, 5.104], [0.0, 2.221, 5.104], [-1.923, 5.552, 5.104], [0.0, 8.883, 5.104], [3.846, 2.221, 5.104], [1.923, 5.552, 5.104], [-0.027, 2.231, 7.456], [3.861, 2.229, 7.457], [-3.855, 8.857, 7.458], [-0.024, 8.889, 7.462], [3.855, 8.89, 7.462], [1.917, 5.532, 7.463], [5.744, 5.558, 7.469], [7.688, 2.199, 7.47], [-1.913, 5.56, 7.47], [1.916, 3.288, 8.223], [3.804, 0.016, 8.226], [0.027, 0.018, 8.226], [7.682, 6.621, 8.251], [1.913, 9.948, 8.25], [9.579, 3.349, 8.252], [5.796, 3.344, 8.252], [3.804, 6.682, 8.252], [0.03, 6.679, 8.252], [1.921, 2.99, 10.556], [3.544, 0.163, 10.558], [0.282, 0.183, 10.56], [1.907, 9.648, 10.591], [3.549, 6.842, 10.593], [0.29, 6.839, 10.594], [7.661, 6.339, 10.599], [6.046, 3.479, 10.599], [9.349, 3.506, 10.6], [5.77, 7.795, 10.857], [5.747, 1.108, 10.857], [0.009, 4.435, 10.858], [-1.952, 7.766, 10.884], [9.61, 1.118, 10.883], [3.844, 4.425, 10.886], [1.915, 1.115, 12.544], [7.685, 4.437, 12.557], [1.92, 7.774, 12.659], [4.829, 9.444, 12.761], [-0.998, 9.456, 12.762], [1.909, 4.404, 12.762], [4.786, 6.137, 12.765], [7.666, 1.09, 12.765], [-0.94, 6.107, 12.765], [4.847, 2.781, 12.88], [-3.866, 7.732, 12.88], [-0.994, 2.809, 12.88], [-2.915, 9.45, 13.861], [0.012, 1.121, 13.86], [2.861, 9.41, 13.863], [2.862, 6.133, 13.864], [2.88, 2.752, 13.869], [0.024, 7.771, 13.87], [5.784, 4.437, 13.88], [-2.907, 6.088, 13.881], [8.642, 2.794, 13.889], [-0.017, 4.424, 13.986], [5.751, 1.124, 13.987], [5.781, 7.773, 13.992], [-4.881, 9.574, 15.082], [3.742, 0.989, 15.083], [0.877, 9.548, 15.092], [-2.025, 4.57, 15.093], [0.886, 5.987, 15.092], [6.648, 5.965, 15.094], [1.109, 2.762, 15.099], [6.886, 2.784, 15.11], [3.982, 7.778, 15.114], [3.752, 4.584, 15.121], [9.517, 0.966, 15.12], [-1.76, 7.772, 15.14], [7.69, 1.108, 16.406], [4.794, 6.111, 16.407], [1.916, 1.114, 16.399], [-0.964, 6.118, 16.405], [1.922, 4.434, 16.403], [-0.97, 9.428, 16.404], [7.685, 4.434, 16.405], [4.798, 9.434, 16.405], [2.95, 5.968, 17.685], [5.839, 0.964, 17.676], [-2.82, 5.967, 17.673], [0.065, 0.969, 17.67], [2.946, 9.576, 17.686], [5.833, 4.583, 17.679], [-2.821, 9.577, 17.673], [0.07, 4.587, 17.674], [-0.165, 7.773, 17.783], [2.72, 2.776, 17.772], [5.595, 7.773, 17.781], [8.488, 2.776, 17.777], [0.941, 9.427, 18.917], [3.826, 4.43, 18.915], [-4.831, 9.426, 18.906], [-1.943, 4.431, 18.902], [-1.946, 7.774, 18.911], [0.939, 2.776, 18.902], [3.82, 7.769, 18.916], [6.708, 2.773, 18.91], [0.941, 6.116, 18.911], [3.826, 1.121, 18.908], [6.706, 6.119, 18.91], [9.592, 1.118, 18.915], [2.039, 7.771, 20.049], [4.928, 2.779, 20.041], [-3.729, 7.772, 20.038], [-0.842, 2.778, 20.035], [-1.07, 9.586, 20.147], [1.815, 4.573, 20.148], [4.699, 9.577, 20.152], [7.582, 4.579, 20.148], [-1.07, 5.974, 20.138], [1.815, 0.972, 20.143], [4.692, 5.967, 20.16], [7.582, 0.971, 20.155], [5.728, 1.121, 21.424], [2.843, 6.107, 21.431], [-0.04, 1.103, 21.413], [-2.936, 6.12, 21.408], [-0.036, 4.423, 21.409], [-2.928, 9.447, 21.417], [5.718, 4.434, 21.426], [2.846, 9.432, 21.426]]}, "structure_relaxed_in_r2scan": {"lattice_angstrom": [[11.539, 0.0, 0.0], [-5.77, 9.993, 0.0], [0.669, 3.637, 37.792]], "species": ["Nb", "Nb", "Nb", "Nb", "Nb", "Nb", "Nb", "Nb", "Nb", "Nb", "Nb", "Nb", "C", "C", "C", "C", "C", "C", "C", "C", "C", "C", "C", "C", "Nb", "Nb", "Nb", "Nb", "Nb", "Nb", "Nb", "Nb", "Nb", "Nb", "Nb", "Nb", "Si", "Si", "Si", "Si", "Si", "Si", "Si", "Si", "Si", "Si", "Si", "Si", "Si", "Nb", "Nb", "Si", "Si", "Si", "Si", "Si", "Si", "Si", "Si", "Si", "Si", "Si", "Si", "Si", "Si", "Si", "Si", "Si", "Si", "Si", "Si", "Si", "Si", "Si", "Si", "Si", "Si", "Si", "Si", "Si", "Si", "Si", "Si", "Si", "Si", "Si", "Si", "Si", "Si", "Si", "Si", "Si", "Si", "Si", "Si", "Si", "Si", "Si", "Si", "Si", "Si", "Si", "Si", "Si", "Si", "Si", "Si", "Si", "Si", "Si", "Si", "Si", "Si", "Si", "Si", "Si", "Si", "Si", "Si", "Si", "Si", "Si", "Si", "Si", "Si", "Si", "Si", "Si", "Si", "Si", "Si", "Si", "Si", "Si", "Si", "Si", "Si", "Si", "Si", "Si", "Si", "Si", "Si", "Si", "Si", "Si", "Si", "Si", "Si", "Si", "Si", "Si", "Si", "Si", "Si", "Si", "Si", "Si", "Si", "Si", "Si", "Si", "Si", "Si", "Si", "Si", "Si", "Si", "Si", "Si", "Si", "Si", "Si", "Si", "Si", "Nb", "Nb", "Nb", "Nb", "Nb", "Nb", "Nb", "Nb", "Nb", "Nb", "Nb", "Nb", "C", "C", "C", "C", "C", "C", "C", "C", "C", "C", "C", "C", "Nb", "Nb", "Nb", "Nb", "Nb", "Nb", "Nb", "Nb", "Nb", "Nb", "Nb", "Nb", "C", "C", "C", "C", "C", "C", "C", "C", "Nb", "Nb", "Nb", "Nb", "Nb", "Nb", "Nb", "Nb", "Nb", "Nb", "Nb", "Nb", "C", "C", "C", "C", "C", "C", "C", "C", "C", "C", "C", "C", "Nb", "Nb", "Nb", "Nb", "Nb", "Nb", "Nb", "Nb", "Nb", "Nb", "Nb", "Nb", "C", "C", "C", "C", "C", "C", "C", "C"], "cartesian_positions_angstrom": [[8.984, 0.96, -15.148], [5.876, 9.086, -15.14], [8.743, 4.144, -15.134], [0.054, 9.137, -15.128], [0.338, 2.305, -15.12], [2.938, 4.147, -15.112], [6.103, 2.306, -15.083], [0.369, 5.924, -15.07], [-2.526, 7.335, -15.079], [6.139, 5.963, -15.09], [3.248, 7.31, -15.052], [3.222, 0.95, -15.067], [-1.633, 5.768, -13.966], [4.089, 9.078, -13.956], [9.859, 2.499, -13.964], [7.003, 4.129, -13.917], [1.259, 7.488, -13.908], [6.976, 0.817, -13.909], [1.262, 0.77, -13.908], [4.083, 2.458, -13.901], [4.151, 5.81, -13.88], [-1.698, 9.124, -13.891], [7.01, 7.504, -13.89], [1.188, 4.165, -13.865], [5.077, 4.111, -12.94], [-0.752, 4.102, -12.859], [2.176, 9.191, -12.896], [10.838, 0.723, -12.869], [-0.66, 7.412, -12.734], [-3.571, 9.15, -12.804], [8.024, 2.452, -12.722], [2.096, 2.513, -12.724], [7.96, 5.844, -12.694], [2.281, 5.864, -12.592], [5.13, 7.463, -12.551], [5.052, 0.694, -12.588], [-0.142, 2.212, -10.921], [3.345, 4.001, -10.929], [8.967, 0.805, -10.969], [-1.691, 5.686, -10.878], [6.237, 5.27, -10.792], [5.397, 2.673, -10.708], [0.473, 9.229, -10.774], [5.485, 9.378, -10.659], [3.341, 0.647, -10.646], [9.365, 3.384, -10.616], [-4.342, 7.497, -10.675], [0.748, 6.833, -10.575], [4.074, 6.133, -10.476], [2.904, 8.418, -10.271], [-1.863, 8.072, -10.168], [1.942, 2.374, -10.042], [5.76, 3.342, -8.409], [-0.037, 6.63, -8.342], [5.71, 10.0, -8.344], [-3.915, 6.765, -8.383], [1.876, 10.001, -8.354], [9.514, 3.334, -8.269], [3.828, 0.077, -8.258], [3.816, 6.691, -8.171], [1.892, 3.324, -7.968], [7.64, 4.516, -7.522], [9.554, 1.103, -7.479], [-1.979, 7.83, -7.472], [1.83, 7.8, -7.472], [-0.109, 4.437, -7.472], [5.765, 1.146, -7.489], [3.874, 4.439, -7.452], [5.748, 7.832, -7.436], [1.873, 1.047, -7.397], [7.693, 4.442, -5.104], [5.77, 7.773, -5.104], [9.616, 1.11, -5.104], [0.0, 4.442, -5.104], [-1.923, 7.773, -5.104], [1.923, 1.11, -5.104], [3.846, 4.442, -5.104], [1.923, 7.773, -5.104], [5.77, 1.11, -5.104], [-1.923, 5.552, -4.318], [-3.846, 8.883, -4.318], [0.0, 2.221, -4.318], [1.923, 5.552, -4.318], [0.0, 8.883, -4.318], [3.846, 2.221, -4.318], [5.77, 5.552, -4.318], [3.846, 8.883, -4.318], [7.693, 2.221, -4.318], [-1.923, 5.552, -1.963], [-3.846, 8.883, -1.963], [0.0, 2.221, -1.963], [1.923, 5.552, -1.963], [0.0, 8.883, -1.963], [3.846, 2.221, -1.963], [5.77, 5.552, -1.963], [3.846, 8.883, -1.963], [7.693, 2.221, -1.963], [0.0, 6.662, -1.178], [-1.923, 9.993, -1.178], [1.923, 3.331, -1.178], [3.846, 6.662, -1.178], [1.923, 9.993, -1.178], [5.77, 3.331, -1.178], [-3.846, 6.662, -1.178], [0.0, 0.0, -1.178], [-1.923, 3.331, -1.178], [0.0, 6.662, 1.178], [-1.923, 9.993, 1.178], [1.923, 3.331, 1.178], [3.846, 6.662, 1.178], [1.923, 9.993, 1.178], [5.77, 3.331, 1.178], [-3.846, 6.662, 1.178], [5.77, 9.993, 1.178], [-1.923, 3.331, 1.178], [1.923, 7.773, 1.963], [5.77, 1.11, 1.963], [3.846, 4.442, 1.963], [5.77, 7.773, 1.963], [9.616, 1.11, 1.963], [7.693, 4.442, 1.963], [-1.923, 7.773, 1.963], [1.923, 1.11, 1.963], [0.0, 4.442, 1.963], [1.923, 7.773, 4.318], [5.77, 1.11, 4.318], [3.846, 4.442, 4.318], [5.77, 7.773, 4.318], [9.616, 1.11, 4.318], [7.693, 4.442, 4.318], [-1.923, 7.773, 4.318], [1.923, 1.11, 4.318], [0.0, 4.442, 4.318], [3.846, 8.883, 5.104], [7.693, 2.221, 5.104], [5.77, 5.552, 5.104], [-3.846, 8.883, 5.104], [0.0, 2.221, 5.104], [-1.923, 5.552, 5.104], [0.0, 8.883, 5.104], [3.846, 2.221, 5.104], [1.923, 5.552, 5.104], [-0.016, 2.228, 7.456], [3.857, 2.23, 7.456], [-3.847, 8.868, 7.457], [-0.01, 8.886, 7.458], [3.852, 8.892, 7.458], [1.926, 5.541, 7.459], [5.758, 5.557, 7.472], [7.694, 2.208, 7.472], [-1.914, 5.561, 7.472], [1.919, 3.301, 8.243], [3.82, 0.016, 8.238], [0.023, 0.015, 8.242], [7.689, 6.638, 8.272], [1.919, 9.959, 8.263], [9.592, 3.348, 8.269], [5.79, 3.341, 8.269], [3.816, 6.684, 8.26], [0.031, 6.679, 8.261], [1.926, 2.978, 10.574], [3.542, 0.169, 10.569], [0.299, 0.177, 10.574], [1.907, 9.63, 10.598], [3.546, 6.867, 10.594], [0.325, 6.825, 10.596], [7.657, 6.341, 10.62], [6.06, 3.453, 10.616], [9.358, 3.526, 10.616], [5.766, 7.792, 10.81], [5.759, 1.09, 10.806], [0.017, 4.443, 10.803], [-1.93, 7.763, 10.85], [9.606, 1.122, 10.854], [3.856, 4.443, 10.851], [1.916, 1.11, 12.505], [7.681, 4.44, 12.521], [1.927, 7.774, 12.634], [4.812, 9.45, 12.727], [-0.989, 9.44, 12.728], [1.927, 4.42, 12.724], [4.78, 6.122, 12.73], [7.689, 1.093, 12.735], [-0.953, 6.123, 12.729], [4.84, 2.786, 12.869], [-3.844, 7.75, 12.868], [-0.976, 2.796, 12.869], [-2.892, 9.425, 13.859], [-0.017, 1.126, 13.858], [2.869, 9.44, 13.861], [2.885, 6.112, 13.856], [2.906, 2.781, 13.867], [0.006, 7.763, 13.87], [5.752, 4.428, 13.876], [-2.897, 6.121, 13.868], [8.679, 2.77, 13.885], [-0.026, 4.41, 13.965], [5.751, 1.148, 13.969], [5.813, 7.768, 13.979], [-4.883, 9.589, 15.042], [3.742, 0.972, 15.043], [0.879, 9.557, 15.051], [-2.027, 4.588, 15.052], [0.889, 5.984, 15.04], [6.642, 5.952, 15.051], [1.143, 2.758, 15.07], [6.916, 2.782, 15.082], [4.003, 7.774, 15.079], [3.746, 4.598, 15.126], [9.522, 0.953, 15.126], [-1.737, 7.77, 15.155], [7.691, 1.114, 16.385], [4.806, 6.12, 16.379], [1.921, 1.119, 16.381], [-0.959, 6.111, 16.378], [1.919, 4.43, 16.38], [-0.954, 9.432, 16.38], [7.692, 4.429, 16.388], [4.813, 9.422, 16.38], [2.944, 5.967, 17.654], [5.84, 0.957, 17.647], [-2.828, 5.953, 17.647], [0.073, 0.95, 17.648], [2.946, 9.582, 17.662], [5.835, 4.596, 17.65], [-2.817, 9.583, 17.64], [0.071, 4.591, 17.637], [-0.158, 7.768, 17.774], [2.714, 2.77, 17.76], [5.595, 7.77, 17.761], [8.482, 2.776, 17.776], [0.942, 9.408, 18.89], [3.824, 4.416, 18.888], [-4.825, 9.401, 18.879], [-1.941, 4.404, 18.874], [-1.938, 7.772, 18.886], [0.944, 2.77, 18.872], [3.833, 7.769, 18.888], [6.713, 2.774, 18.883], [0.946, 6.131, 18.882], [3.836, 1.14, 18.878], [6.712, 6.133, 18.882], [9.601, 1.135, 18.89], [2.066, 7.768, 20.004], [4.943, 2.779, 20.003], [-3.712, 7.772, 19.998], [-0.818, 2.769, 19.988], [-1.06, 9.59, 20.119], [1.822, 4.584, 20.116], [4.715, 9.584, 20.123], [7.587, 4.595, 20.119], [-1.062, 5.955, 20.098], [1.833, 0.951, 20.11], [4.707, 5.95, 20.122], [7.593, 0.952, 20.13], [5.739, 1.114, 21.388], [2.851, 6.12, 21.39], [-0.028, 1.108, 21.383], [-2.931, 6.124, 21.375], [-0.031, 4.42, 21.373], [-2.915, 9.438, 21.381], [5.723, 4.431, 21.389], [2.854, 9.43, 21.39]]}}, {"contact_face": "(010)", "contact_strains_percent": [5.3, -3.4], "area_angstrom2": 115.3, "formula": "C62Nb82Si138", "electron_barrier_eV": 0.49, "hole_barrier_eV": 0.63, "interface_energy_J_per_m2": 1.39, "depth_of_the_deepest_atom_whose_bonding_differs_from_the_bulks_angstrom": 3.9, "k_mesh": [4, 2, 1], "largest_force_eV_per_angstrom": 0.068, "relaxation_settled": true, "thickest_mixed_layer_angstrom": 1.7, "contact_atoms": 144, "contact_atoms_over_3.6_angstrom_from_the_semiconductors": 93, "structure_from_the_learned_potential": {"lattice_angstrom": [[-1.923, -9.993, 0.0], [11.539, 0.0, 0.0], [4.123, -0.971, 39.396]], "species": ["C", "C", "C", "C", "C", "Nb", "C", "C", "C", "Nb", "Nb", "Nb", "Nb", "Nb", "Nb", "Nb", "Nb", "Nb", "Nb", "Nb", "Nb", "C", "C", "Nb", "Nb", "Nb", "C", "C", "C", "C", "C", "C", "Nb", "Nb", "Nb", "C", "Nb", "Nb", "Nb", "Nb", "C", "Nb", "Si", "Si", "Si", "Si", "Si", "Si", "Si", "Si", "Si", "Si", "Si", "Si", "Si", "Si", "Si", "Si", "Si", "Si", "Si", "Si", "Si", "Si", "Si", "Si", "Si", "Si", "Si", "Si", "Si", "Si", "Si", "Si", "Si", "Si", "Si", "Si", "Si", "Si", "Si", "Si", "Si", "Si", "Si", "Si", "Si", "Si", "Si", "Si", "Si", "Si", "Si", "Si", "Si", "Si", "Si", "Si", "Si", "Si", "Si", "Si", "Si", "Si", "Si", "Si", "Si", "Si", "Si", "Si", "Si", "Si", "Si", "Si", "Si", "Si", "Si", "Si", "Si", "Si", "Si", "Si", "Si", "Si", "Si", "Si", "Si", "Si", "Si", "Si", "Si", "Si", "Si", "Si", "Si", "Si", "Si", "Si", "Si", "Si", "Si", "Si", "Si", "Si", "Si", "Si", "Si", "Si", "Si", "Si", "Si", "Si", "Si", "Si", "Si", "Si", "Si", "Si", "Si", "Si", "Si", "Si", "Si", "Si", "Si", "Nb", "Si", "Si", "Si", "Si", "Si", "Si", "Si", "Si", "Si", "Nb", "Si", "Si", "Si", "Si", "Si", "Si", "C", "C", "C", "Nb", "Nb", "Nb", "Nb", "Nb", "Nb", "Nb", "C", "Nb", "C", "C", "C", "C", "C", "C", "C", "Nb", "Nb", "C", "Nb", "Nb", "Nb", "Nb", "Nb", "Nb", "Nb", "Nb", "Nb", "Nb", "Nb", "Nb", "Nb", "C", "Nb", "C", "C", "C", "C", "C", "C", "C", "Nb", "Nb", "Nb", "Nb", "Nb", "Nb", "Nb", "Nb", "C", "C", "C", "C", "C", "C", "C", "C", "C", "C", "C", "C", "Nb", "Nb", "Nb", "Nb", "Nb", "Nb", "Nb", "Nb", "Nb", "Nb", "Nb", "Nb", "Nb", "Nb", "Nb", "Nb", "C", "C", "C", "C", "C", "C", "C", "C", "Nb", "Nb", "Nb", "Nb", "Nb", "Nb", "Nb", "Nb", "C", "C", "C", "C"], "cartesian_positions_angstrom": [[0.143, -4.561, -15.686], [7.808, -9.568, -15.664], [2.055, -9.556, -15.641], [2.063, -2.081, -15.656], [5.92, -4.537, -15.609], [9.711, -3.326, -15.624], [9.761, -7.069, -15.611], [7.793, -2.052, -15.596], [3.976, -7.053, -15.582], [0.169, -0.798, -15.59], [7.861, -5.782, -15.562], [2.1, -5.791, -15.546], [3.942, -3.347, -15.54], [5.856, -8.317, -15.524], [0.118, -8.346, -15.531], [5.921, -0.764, -15.48], [3.032, -0.853, -14.213], [1.054, -3.355, -14.22], [8.79, -0.783, -14.17], [8.797, -8.313, -14.152], [-0.782, -5.845, -14.148], [10.717, -2.053, -14.149], [8.811, -4.526, -14.1], [3.025, -8.232, -14.09], [6.827, -3.275, -14.093], [4.979, -5.79, -14.081], [-0.844, -9.618, -14.061], [3.027, -4.538, -14.016], [6.897, -7.07, -13.999], [4.943, -2.051, -13.986], [4.896, -9.564, -13.963], [1.097, -7.069, -13.938], [9.672, -3.183, -12.698], [0.324, -1.028, -12.596], [8.104, -5.898, -12.588], [9.819, -7.134, -12.561], [2.145, -5.844, -12.503], [5.74, -8.184, -12.498], [3.99, -3.284, -12.501], [-0.007, -8.352, -12.467], [3.894, -7.109, -12.391], [5.626, -0.69, -12.368], [9.589, -0.121, -11.676], [0.253, -4.099, -11.661], [7.71, -2.071, -11.63], [5.998, -4.687, -11.628], [2.816, -0.992, -11.552], [4.347, -6.338, -10.757], [9.866, -7.039, -10.705], [2.114, -3.134, -10.646], [5.581, -9.893, -10.532], [5.662, -2.682, -10.514], [9.693, -4.533, -10.519], [6.85, -6.735, -10.506], [2.136, -9.326, -10.5], [9.667, -9.454, -10.483], [0.991, -7.06, -10.434], [3.867, -6.646, -8.372], [9.621, -3.505, -8.337], [1.97, -3.301, -8.288], [7.588, -6.683, -8.25], [1.938, -9.942, -8.237], [0.112, -6.729, -8.239], [5.753, -3.245, -8.227], [7.674, -0.03, -8.21], [0.0, -0.001, -8.21], [-0.017, -2.277, -7.532], [9.631, -5.667, -7.478], [7.741, -2.276, -7.485], [1.976, -5.53, -7.472], [5.727, -5.502, -7.467], [7.668, -8.896, -7.455], [3.857, -8.852, -7.45], [3.845, -2.162, -7.447], [0.017, -8.913, -7.418], [3.846, -2.221, -5.104], [7.693, -2.221, -5.104], [3.846, -8.883, -5.104], [1.923, -5.552, -5.104], [0.0, -2.221, -5.104], [7.693, -8.883, -5.104], [5.77, -5.552, -5.104], [0.0, -8.883, -5.104], [9.616, -5.552, -5.104], [5.77, -1.11, -4.318], [9.616, -1.11, -4.318], [5.77, -7.773, -4.318], [3.846, -4.442, -4.318], [1.923, -1.11, -4.318], [9.616, -7.773, -4.318], [7.693, -4.442, -4.318], [1.923, -7.773, -4.318], [0.0, -4.442, -4.318], [5.77, -1.11, -1.963], [9.616, -1.11, -1.963], [5.77, -7.773, -1.963], [3.846, -4.442, -1.963], [1.923, -1.11, -1.963], [9.616, -7.773, -1.963], [7.693, -4.442, -1.963], [1.923, -7.773, -1.963], [0.0, -4.442, -1.963], [7.693, 0.0, -1.178], [0.0, 0.0, -1.178], [7.693, -6.662, -1.178], [5.77, -3.331, -1.178], [3.846, 0.0, -1.178], [0.0, -6.662, -1.178], [9.616, -3.331, -1.178], [3.846, -6.662, -1.178], [1.923, -3.331, -1.178], [7.693, 0.0, 1.178], [0.0, 0.0, 1.178], [7.693, -6.662, 1.178], [5.77, -3.331, 1.178], [3.846, 0.0, 1.178], [0.0, -6.662, 1.178], [9.616, -3.331, 1.178], [3.846, -6.662, 1.178], [1.923, -3.331, 1.178], [7.693, -8.883, 1.963], [0.0, -8.883, 1.963], [9.616, -5.552, 1.963], [7.693, -2.221, 1.963], [3.846, -8.883, 1.963], [1.923, -5.552, 1.963], [0.0, -2.221, 1.963], [5.77, -5.552, 1.963], [3.846, -2.221, 1.963], [7.693, -8.883, 4.318], [0.0, -8.883, 4.318], [9.616, -5.552, 4.318], [7.693, -2.221, 4.318], [3.846, -8.883, 4.318], [1.923, -5.552, 4.318], [0.0, -2.221, 4.318], [5.77, -5.552, 4.318], [3.846, -2.221, 4.318], [9.616, -7.773, 5.104], [1.923, -7.773, 5.104], [0.0, -4.442, 5.104], [9.616, -1.11, 5.104], [5.77, -7.773, 5.104], [3.846, -4.442, 5.104], [1.923, -1.11, 5.104], [7.693, -4.442, 5.104], [5.77, -1.11, 5.104], [0.056, -4.522, 7.412], [1.848, -1.067, 7.421], [9.648, -7.817, 7.425], [9.662, -1.051, 7.462], [3.846, -4.415, 7.476], [5.75, -7.793, 7.47], [5.754, -1.087, 7.483], [1.848, -7.737, 7.506], [7.733, -4.485, 7.52], [9.71, -3.308, 8.106], [1.904, -3.287, 8.169], [5.809, -3.311, 8.232], [7.721, -6.772, 8.241], [7.703, -0.019, 8.274], [3.774, -0.059, 8.318], [3.874, -6.621, 8.332], [-1.917, -9.953, 8.409], [-0.16, -6.63, 8.513], [1.629, -7.948, 10.095], [10.607, -3.264, 10.253], [8.066, -7.7, 10.402], [2.639, -0.479, 10.461], [1.436, -3.25, 10.471], [5.932, -3.079, 10.538], [9.646, -5.464, 10.512], [4.238, -6.008, 10.591], [5.704, -9.997, 10.622], [1.57, -5.552, 10.95], [-1.602, -9.422, 11.011], [3.705, -9.019, 11.426], [7.897, -4.167, 11.597], [9.707, -1.733, 11.691], [4.206, -1.91, 11.696], [6.135, -7.034, 11.692], [-0.212, -7.452, 11.861], [11.019, -0.584, 12.599], [5.221, -0.549, 12.623], [7.051, -5.55, 12.643], [7.177, -1.758, 12.665], [-0.391, -4.441, 12.708], [1.359, -1.723, 12.708], [7.272, -9.284, 12.701], [8.967, -6.683, 12.741], [1.419, -9.338, 12.802], [3.158, -6.723, 12.814], [1.438, -5.49, 12.807], [5.29, -4.369, 12.751], [8.101, -0.498, 14.198], [0.425, -3.038, 14.231], [10.018, -5.5, 14.239], [2.308, -0.553, 14.254], [4.23, -5.529, 14.268], [6.162, -3.041, 14.257], [8.111, -8.031, 14.276], [-1.513, -9.295, 14.311], [10.044, -1.744, 14.327], [2.305, -8.054, 14.328], [4.224, -9.334, 14.334], [8.065, -4.298, 14.353], [4.247, -1.778, 14.366], [0.385, -6.776, 14.383], [6.153, -6.766, 14.369], [2.315, -4.323, 14.441], [7.121, -1.819, 15.737], [-0.535, -4.237, 15.757], [7.157, -9.252, 15.752], [1.338, -1.815, 15.773], [9.032, -6.805, 15.767], [3.265, -6.832, 15.811], [5.232, -4.253, 15.786], [10.995, -0.523, 15.813], [1.376, -9.272, 15.81], [5.226, -0.539, 15.836], [7.131, -5.528, 15.844], [1.369, -5.528, 15.878], [9.064, -3.028, 15.857], [5.203, -8.05, 15.874], [-0.578, -8.052, 15.885], [3.296, -3.025, 15.908], [0.516, -6.87, 17.443], [10.14, -1.865, 17.421], [6.294, -6.871, 17.435], [4.38, -1.864, 17.439], [7.989, -4.19, 17.432], [4.146, -9.2, 17.436], [2.214, -4.184, 17.462], [-1.641, -9.196, 17.433], [0.399, -3.029, 17.437], [8.096, -8.03, 17.429], [6.19, -3.026, 17.424], [2.322, -8.044, 17.447], [9.064, -3.028, 19.001], [5.218, -8.029, 19.005], [3.294, -3.025, 19.015], [-0.564, -8.035, 19.013], [1.361, -5.534, 19.045], [10.978, -0.536, 19.044], [7.143, -5.532, 19.034], [5.217, -0.532, 19.044], [9.047, -6.821, 19.108], [7.128, -1.817, 19.094], [3.274, -6.823, 19.101], [1.346, -1.818, 19.111], [-0.548, -4.24, 19.106], [7.152, -9.237, 19.109], [5.23, -4.242, 19.095], [1.375, -9.242, 19.11], [8.094, -4.324, 20.514], [4.24, -9.311, 20.515], [2.314, -4.322, 20.516], [-1.538, -9.314, 20.526], [10.033, -1.74, 20.519], [6.198, -6.744, 20.514], [4.268, -1.741, 20.514], [0.415, -6.743, 20.52], [0.396, -3.035, 20.585], [8.104, -8.027, 20.596], [6.184, -3.033, 20.568], [2.327, -8.034, 20.582], [10.021, -5.532, 20.626], [8.103, -0.529, 20.618], [4.255, -5.535, 20.602], [2.321, -0.537, 20.623], [-0.44, -4.365, 22.204], [7.251, -9.366, 22.202], [5.354, -4.373, 22.154], [1.481, -9.368, 22.188], [7.021, -1.697, 22.155], [3.191, -6.703, 22.181], [1.224, -1.7, 22.188], [8.965, -6.698, 22.214], [10.968, -0.533, 22.212], [7.153, -5.541, 22.194], [5.229, -0.523, 22.179], [1.36, -5.542, 22.171]]}, "structure_relaxed_in_r2scan": {"lattice_angstrom": [[-1.923, -9.993, 0.0], [11.539, 0.0, 0.0], [4.096, -0.979, 39.388]], "species": ["C", "C", "C", "C", "C", "Nb", "C", "C", "C", "Nb", "Nb", "Nb", "Nb", "Nb", "Nb", "Nb", "Nb", "Nb", "Nb", "Nb", "Nb", "C", "C", "Nb", "Nb", "Nb", "C", "C", "C", "C", "C", "C", "Nb", "Nb", "Nb", "C", "Nb", "Nb", "Nb", "Nb", "C", "Nb", "Si", "Si", "Si", "Si", "Si", "Si", "Si", "Si", "Si", "Si", "Si", "Si", "Si", "Si", "Si", "Si", "Si", "Si", "Si", "Si", "Si", "Si", "Si", "Si", "Si", "Si", "Si", "Si", "Si", "Si", "Si", "Si", "Si", "Si", "Si", "Si", "Si", "Si", "Si", "Si", "Si", "Si", "Si", "Si", "Si", "Si", "Si", "Si", "Si", "Si", "Si", "Si", "Si", "Si", "Si", "Si", "Si", "Si", "Si", "Si", "Si", "Si", "Si", "Si", "Si", "Si", "Si", "Si", "Si", "Si", "Si", "Si", "Si", "Si", "Si", "Si", "Si", "Si", "Si", "Si", "Si", "Si", "Si", "Si", "Si", "Si", "Si", "Si", "Si", "Si", "Si", "Si", "Si", "Si", "Si", "Si", "Si", "Si", "Si", "Si", "Si", "Si", "Si", "Si", "Si", "Si", "Si", "Si", "Si", "Si", "Si", "Si", "Si", "Si", "Si", "Si", "Si", "Si", "Si", "Si", "Si", "Si", "Si", "Nb", "Si", "Si", "Si", "Si", "Si", "Si", "Si", "Si", "Si", "Nb", "Si", "Si", "Si", "Si", "Si", "Si", "C", "C", "C", "Nb", "Nb", "Nb", "Nb", "Nb", "Nb", "Nb", "C", "Nb", "C", "C", "C", "C", "C", "C", "C", "Nb", "Nb", "C", "Nb", "Nb", "Nb", "Nb", "Nb", "Nb", "Nb", "Nb", "Nb", "Nb", "Nb", "Nb", "Nb", "C", "Nb", "C", "C", "C", "C", "C", "C", "C", "Nb", "Nb", "Nb", "Nb", "Nb", "Nb", "Nb", "Nb", "C", "C", "C", "C", "C", "C", "C", "C", "C", "C", "C", "C", "Nb", "Nb", "Nb", "Nb", "Nb", "Nb", "Nb", "Nb", "Nb", "Nb", "Nb", "Nb", "Nb", "Nb", "Nb", "Nb", "C", "C", "C", "C", "C", "C", "C", "C", "Nb", "Nb", "Nb", "Nb", "Nb", "Nb", "Nb", "Nb", "C", "C", "C", "C"], "cartesian_positions_angstrom": [[0.145, -4.547, -15.698], [7.833, -9.567, -15.694], [2.064, -9.547, -15.646], [2.077, -2.078, -15.661], [5.934, -4.54, -15.639], [9.724, -3.327, -15.613], [9.772, -7.064, -15.623], [7.797, -2.045, -15.618], [3.996, -7.053, -15.604], [0.188, -0.795, -15.591], [7.887, -5.778, -15.55], [2.098, -5.782, -15.535], [3.947, -3.346, -15.539], [5.879, -8.318, -15.516], [0.126, -8.331, -15.518], [5.928, -0.759, -15.48], [3.028, -0.842, -14.21], [1.077, -3.344, -14.212], [8.81, -0.778, -14.201], [8.806, -8.315, -14.165], [-0.782, -5.83, -14.151], [10.741, -2.046, -14.176], [8.81, -4.52, -14.108], [3.026, -8.222, -14.111], [6.835, -3.284, -14.125], [4.98, -5.795, -14.086], [-0.841, -9.608, -14.084], [3.029, -4.542, -14.019], [6.904, -7.077, -14.013], [4.952, -2.04, -14.022], [4.904, -9.566, -13.969], [1.104, -7.064, -13.949], [9.654, -3.13, -12.696], [0.292, -0.998, -12.598], [8.073, -5.906, -12.596], [9.822, -7.107, -12.591], [2.158, -5.86, -12.494], [5.713, -8.18, -12.501], [4.006, -3.267, -12.549], [-0.031, -8.33, -12.472], [3.906, -7.113, -12.4], [5.622, -0.71, -12.362], [9.537, -0.321, -11.637], [0.255, -4.096, -11.638], [7.647, -2.147, -11.577], [5.95, -4.72, -11.628], [2.763, -1.045, -11.586], [4.316, -6.355, -10.72], [9.853, -7.004, -10.714], [2.101, -3.124, -10.644], [5.568, -9.902, -10.543], [5.648, -2.721, -10.482], [9.724, -4.51, -10.509], [6.842, -6.738, -10.505], [2.1, -9.38, -10.538], [9.598, -9.393, -10.505], [0.977, -7.084, -10.431], [3.87, -6.678, -8.339], [9.628, -3.496, -8.335], [1.971, -3.302, -8.291], [7.588, -6.69, -8.243], [1.933, -9.953, -8.254], [0.113, -6.716, -8.229], [5.737, -3.264, -8.209], [7.673, -0.033, -8.218], [0.015, 0.012, -8.245], [-0.01, -2.264, -7.533], [9.629, -5.658, -7.478], [7.731, -2.281, -7.491], [1.983, -5.531, -7.471], [5.725, -5.517, -7.454], [7.674, -8.908, -7.459], [3.849, -8.876, -7.443], [3.839, -2.168, -7.435], [0.025, -8.91, -7.419], [3.846, -2.221, -5.104], [7.693, -2.221, -5.104], [3.846, -8.883, -5.104], [1.923, -5.552, -5.104], [0.0, -2.221, -5.104], [7.693, -8.883, -5.104], [5.77, -5.552, -5.104], [0.0, -8.883, -5.104], [9.616, -5.552, -5.104], [5.77, -1.11, -4.318], [9.616, -1.11, -4.318], [5.77, -7.773, -4.318], [3.846, -4.442, -4.318], [1.923, -1.11, -4.318], [9.616, -7.773, -4.318], [7.693, -4.442, -4.318], [1.923, -7.773, -4.318], [0.0, -4.442, -4.318], [5.77, -1.11, -1.963], [9.616, -1.11, -1.963], [5.77, -7.773, -1.963], [3.846, -4.442, -1.963], [1.923, -1.11, -1.963], [9.616, -7.773, -1.963], [7.693, -4.442, -1.963], [1.923, -7.773, -1.963], [0.0, -4.442, -1.963], [7.693, 0.0, -1.178], [0.0, 0.0, -1.178], [7.693, -6.662, -1.178], [5.77, -3.331, -1.178], [3.846, 0.0, -1.178], [0.0, -6.662, -1.178], [9.616, -3.331, -1.178], [3.846, -6.662, -1.178], [1.923, -3.331, -1.178], [7.693, 0.0, 1.178], [0.0, 0.0, 1.178], [7.693, -6.662, 1.178], [5.77, -3.331, 1.178], [3.846, 0.0, 1.178], [0.0, -6.662, 1.178], [9.616, -3.331, 1.178], [3.846, -6.662, 1.178], [1.923, -3.331, 1.178], [7.693, -8.883, 1.963], [0.0, -8.883, 1.963], [9.616, -5.552, 1.963], [7.693, -2.221, 1.963], [3.846, -8.883, 1.963], [1.923, -5.552, 1.963], [0.0, -2.221, 1.963], [5.77, -5.552, 1.963], [3.846, -2.221, 1.963], [7.693, -8.883, 4.318], [0.0, -8.883, 4.318], [9.616, -5.552, 4.318], [7.693, -2.221, 4.318], [3.846, -8.883, 4.318], [1.923, -5.552, 4.318], [0.0, -2.221, 4.318], [5.77, -5.552, 4.318], [3.846, -2.221, 4.318], [9.616, -7.773, 5.104], [1.923, -7.773, 5.104], [0.0, -4.442, 5.104], [9.616, -1.11, 5.104], [5.77, -7.773, 5.104], [3.846, -4.442, 5.104], [1.923, -1.11, 5.104], [7.693, -4.442, 5.104], [5.77, -1.11, 5.104], [0.092, -4.517, 7.412], [1.86, -1.058, 7.407], [9.674, -7.809, 7.423], [9.687, -1.043, 7.469], [3.869, -4.421, 7.474], [5.77, -7.792, 7.481], [5.772, -1.088, 7.477], [1.868, -7.746, 7.502], [7.754, -4.477, 7.525], [9.741, -3.31, 8.1], [1.938, -3.273, 8.162], [5.82, -3.31, 8.232], [7.744, -6.752, 8.247], [7.716, -0.022, 8.292], [3.792, -0.058, 8.291], [3.899, -6.622, 8.35], [-1.884, -9.936, 8.413], [-0.105, -6.63, 8.479], [1.621, -7.957, 10.118], [10.671, -3.232, 10.248], [8.178, -7.713, 10.395], [2.612, -0.431, 10.42], [1.488, -3.267, 10.47], [5.822, -3.03, 10.548], [9.579, -5.393, 10.487], [4.346, -6.076, 10.633], [5.662, -10.045, 10.644], [1.476, -5.581, 10.946], [-1.607, -9.444, 11.041], [3.686, -9.025, 11.486], [7.901, -4.125, 11.604], [9.714, -1.726, 11.665], [4.124, -1.881, 11.724], [6.241, -7.04, 11.677], [-0.208, -7.385, 11.8], [11.014, -0.578, 12.611], [5.188, -0.553, 12.654], [7.068, -5.542, 12.641], [7.24, -1.801, 12.651], [-0.41, -4.462, 12.717], [1.34, -1.746, 12.743], [7.248, -9.293, 12.705], [8.972, -6.722, 12.749], [1.327, -9.316, 12.789], [3.106, -6.716, 12.807], [1.408, -5.484, 12.826], [5.277, -4.358, 12.733], [8.091, -0.503, 14.199], [0.401, -3.046, 14.237], [10.006, -5.502, 14.246], [2.282, -0.567, 14.27], [4.214, -5.536, 14.243], [6.143, -3.043, 14.233], [8.093, -8.037, 14.282], [-1.527, -9.3, 14.342], [10.008, -1.758, 14.338], [2.29, -8.063, 14.322], [4.214, -9.347, 14.33], [8.068, -4.298, 14.348], [4.202, -1.776, 14.375], [0.361, -6.798, 14.38], [6.132, -6.761, 14.368], [2.298, -4.342, 14.444], [7.091, -1.822, 15.723], [-0.551, -4.255, 15.751], [7.136, -9.249, 15.747], [1.326, -1.823, 15.771], [9.004, -6.803, 15.771], [3.252, -6.827, 15.795], [5.209, -4.262, 15.766], [10.978, -0.526, 15.833], [1.367, -9.273, 15.798], [5.202, -0.538, 15.846], [7.116, -5.527, 15.85], [1.346, -5.532, 15.891], [9.042, -3.021, 15.872], [5.192, -8.047, 15.879], [-0.597, -8.052, 15.908], [3.282, -3.037, 15.919], [0.499, -6.874, 17.441], [10.123, -1.874, 17.425], [6.269, -6.875, 17.439], [4.367, -1.877, 17.438], [7.964, -4.185, 17.424], [4.128, -9.195, 17.426], [2.195, -4.189, 17.465], [-1.672, -9.192, 17.439], [0.378, -3.036, 17.443], [8.079, -8.028, 17.421], [6.168, -3.031, 17.414], [2.311, -8.043, 17.434], [9.05, -3.039, 18.989], [5.2, -8.03, 18.993], [3.279, -3.028, 18.999], [-0.574, -8.039, 19.0], [1.347, -5.537, 19.031], [10.959, -0.54, 19.028], [7.127, -5.534, 19.021], [5.204, -0.535, 19.024], [9.034, -6.824, 19.12], [7.123, -1.82, 19.096], [3.268, -6.823, 19.105], [1.336, -1.816, 19.11], [-0.567, -4.246, 19.11], [7.13, -9.243, 19.108], [5.216, -4.25, 19.106], [1.357, -9.243, 19.117], [8.082, -4.324, 20.496], [4.233, -9.316, 20.497], [2.3, -4.318, 20.501], [-1.545, -9.312, 20.508], [10.016, -1.746, 20.502], [6.182, -6.755, 20.503], [4.252, -1.748, 20.487], [0.403, -6.744, 20.506], [0.386, -3.036, 20.581], [8.086, -8.032, 20.596], [6.17, -3.034, 20.572], [2.318, -8.034, 20.577], [10.008, -5.539, 20.622], [8.089, -0.533, 20.612], [4.243, -5.538, 20.594], [2.314, -0.539, 20.612], [-0.456, -4.372, 22.18], [7.237, -9.376, 22.177], [5.349, -4.386, 22.149], [1.479, -9.381, 22.168], [7.0, -1.695, 22.142], [3.167, -6.701, 22.161], [1.207, -1.692, 22.161], [8.937, -6.704, 22.201], [10.957, -0.531, 22.187], [7.137, -5.551, 22.177], [5.215, -0.526, 22.157], [1.343, -5.544, 22.16]]}}], "notes_on_the_results": {"notes": ["the chemical potentials given are in the middle of the range that the two crystals allow; the search could add or remove atoms at those, as if from a reservoir, and the interface energy includes what that gained; had the two crystals been their only source, with pure elements left over, the same cells would give about 1.7 J/m², or less if those elements reacted in turn", "in 1 of its 4 cells the two crystals have mixed, so the interface isn't abrupt: the barrier there is that of the mixed layer found, and not of the contact's own crystal and face, and the interface energy includes the heat of that reaction, as far as this thin cell and short search let it go"]}, "run_times": ["structure search with the learned potential PET-MAD, 4 runs (213 to 282 atoms): 1,027 to 2,245 s each on 16 vCPUs (AMD EPYC, Intel Xeon).", "r²SCAN relaxation in our DFT code, 4 runs (213 to 282 atoms): 220 to 1,031 s each on 16 vCPUs (AMD EPYC, Intel Xeon).", "r²SCAN single point in our DFT code (213 atoms): 524 s on 16 vCPUs (AMD EPYC).", "r²SCAN single point in our DFT code, 3 runs (263 to 282 atoms): 130 to 214 s each on 60 vCPUs (AMD EPYC)."]}